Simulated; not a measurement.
{"material": "Ti in Ru at 650 K", "family": "solutes at the grain boundaries of liners, plugs and other chip metals", "design": {"metal": "Ru", "solute": "Ti", "kelvin": 650}, "subject": "A solute's segregation to high-angle grain boundaries of a metal", "method": "The DFT code: r²SCAN with PAW at 420 eV and Gaussian smearing of 0.2 eV, extrapolated to none, with spin where the host is Co, and a starting spin on solutes that may keep one. One solute lies in a crystal of 96 to 128 atoms, or at one of three high-angle boundaries in a periodic bicrystal of 80 to 112. The learned potential PET-OMat (or PET-MAD, for Ti, and for O and F in Co, Mo and W) picks up to four sites at each, and DFT relaxes them. The boundaries' widths, the harmonic vibrations and the thermal expansion come from such a potential. White and Coghlan's isotherm combines the sites. Each energy is corrected, from DFT's stress, for the strain that the cell would release if the grain could swell or the boundary widen. The boundary's stiffness is the potential's.", "check_against_measurements": {"summary": "No usable free energy of one solute was found measured in any of these metals, so the checks are on others. On fourteen pairs in Cu, Ni, Al, Pt and Nb, the change between two solutes was 0.28 eV off, against 0.46 for predicting no change, and on ten in Fe it was 0.55 against 0.35, mostly since P and S were 1.1 and 0.7 eV too strong, with nearly every large change in the right direction. The measured values were about 0.6 of ours, so the error grows with the strength. Four pairs in hcp metals were checked, which is too few for a verdict. Ca and Y in Mg (−0.37 and −0.25 eV) were near the −0.32 and −0.27 that we derived from single boundaries' profiles (Mouhib 2024, whose own value from the peak is about −0.16, and Robson 2016). Co and Cr in Zr were too strong by 1.2 and 0.5 eV, against tracer diffusion's −0.07 and 0 (Corvalán Moya 2007), and the cause is unchecked. In an as-grown Ru film, which needn't be at equilibrium, one impurity that segregates in our calculation wasn't enriched at the boundaries (Wang and co-workers). Nothing checks the deepest site or the added volume, and the clean boundaries' energies, which the reports print, failed a check against hot metals, by threefold in W and Mo.", "properties": {"free energy of segregation to the boundaries": {"bar": "unchecked", "least_change_taken_as_resolved": "0.7 eV"}}, "failed": {"a clean boundary's energy": "an error in a change of 0.60 in the logarithm, against a bar of 0.30 and 0.50 for predicting no change"}}, "limits": "Three ordered boundaries stand for a polycrystal's. The sites fill independently, so solutes neither attract nor repel one another, beyond their own images 5 to 10 Å away. Whether the solute would dissolve or precipitate isn't tested. A site is set aside if the boundary rebuilds around it and stays so without the solute. In the small cell one grain can slide about 1 Å towards a solute. Such sites are kept, and their number is rough. A solute with no preference comes out near −0.05 eV, since the sites that are counted can make several monolayers. The boundaries in Ti, hcp Co and Au include twins or other boundaries of low energy, since some that are more general rebuild in the potential. r²SCAN in the DFT code gives hcp Co a fault of −75 mJ/m², against a measured 27 (Korner 1983), and magnetises Pd, which is held nonmagnetic here. The causes are unchecked. A solute with spin starts from one state in each cell, and no lower one is sought. In test cells of non-magnetic metals, of which only Cu's had a grain boundary, other starts lowered none by more than 0.13 eV, except Co in Au (0.7 eV). At the twist boundaries of Ti and hcp Co, the k-mesh lacks some of the cell's symmetry along its long axis, which the DFT code may warn of. The effect wasn't measured.", "values": [{"property": "volume that one dissolved atom adds", "value": 1.793, "unit": "Å³"}, {"property": "free energy of segregation to the boundaries", "value": -0.293, "unit": "eV"}, {"property": "segregation energy at the deepest site that was calculated", "value": -0.357, "unit": "eV"}], "free_energy_of_segregation_eV_by_kelvin": {"400": -0.299, "500": -0.295, "600": -0.293, "700": -0.294, "800": -0.296, "900": -0.301}, "report": "Ru is hcp here, with a = 2.704 Å, c = 4.262 Å and a bulk modulus of 339 GPa.\nIn the grain, Ti (in place of one Ru, 12 neighbours at 2.66–2.72 Å and the next at 3.77) changes the volume by +1.79 Å³, or +13% of one Ru atom's. The learned potential PET-OMat relaxed that cell, and r²SCAN relaxed it further.\nThe energy to move one Ti from the grain to each site, without vibrations, so that a negative one attracts it. The learned potential PET-OMat picked and first relaxed these sites, and r²SCAN in the DFT code relaxed them further wherever its forces asked for that. A site's number names a place in that clean boundary, and is the same for every solute in this metal. Its count can take in other sites that are nearly alike.\n  Σ7(21-30) tilt, clean 1.90 J/m² at 0 K:\n    -0.36 eV, counted as 6.6 sites/nm² (in place of one Ru, 0.2 Å from site 2, 10 neighbours at 2.53–2.94 Å and the next at 3.42)\n    -0.04 eV, counted as 6.6 sites/nm² (in place of one Ru, 0.1 Å from site 6, 12 neighbours at 2.52–3.02 Å and the next at 3.67)\n    +0.03 eV, counted as 6.6 sites/nm² (in place of one Ru, 0.2 Å from site 3, 11 neighbours at 2.38–3.12 Å and the next at 3.42)\n  (11-22) twin, clean 0.77 J/m² at 0 K:\n    -0.20 eV, counted as 8.5 sites/nm² (in place of one Ru, 0.1 Å from site 3, with like sites only 2.65 Å apart, 12 neighbours at 2.63–2.78 Å and the next at 3.74)\n    -0.05 eV, counted as 16.9 sites/nm² (in place of one Ru, 0.1 Å from site 1, with like sites only 2.50 Å apart, 11 neighbours at 2.48–2.78 Å and the next at 3.58)\n    -0.03 eV, counted as 16.9 sites/nm² (in place of one Ru, 0.0 Å from site 2, with like sites only 2.65 Å apart, 12 neighbours at 2.62–2.75 Å and the next at 3.74)\n  Σ7(0001) twist, clean 1.19 J/m² at 0 K:\n    -0.34 eV, counted as 18.1 sites/nm² (in place of one Ru, 0.1 Å from site 6, 13 neighbours at 2.46–3.26 Å and the next at 3.74)\n    -0.33 eV, counted as 2.3 sites/nm² (in place of one Ru, 0.2 Å from site 2, 12 neighbours at 2.43–3.17 Å and the next at 3.42)\n    -0.33 eV, counted as 2.3 sites/nm² (in place of one Ru, 0.1 Å from site 9, 12 neighbours at 2.45–3.14 Å and the next at 3.41)\nTo the three boundaries together, at 650 K and a quarter of a monolayer, the free energy of segregation is -0.29 eV. It would be -0.31 without the vibrations and thermal expansion, which are the learned potential's, on the structures that it relaxed.", "cells": [{"cell": "clean grain", "k_mesh": [5, 5, 5], "energy_eV": -565507.420461315, "stress_GPa": [[-0.1759, 0.0, -0.0], [0.0, -0.1759, -0.0], [-0.0, -0.0, -0.1115]], "total_site_moment_bohr_magnetons": 0.0, "start_made_by": "the ideal lattice", "start_angstrom": {"symbols": ["Ru", "Ru", "Ru", "Ru", "Ru", "Ru", "Ru", "Ru", "Ru", "Ru", "Ru", "Ru", "Ru", "Ru", "Ru", "Ru", "Ru", "Ru", "Ru", "Ru", "Ru", "Ru", "Ru", "Ru", "Ru", "Ru", "Ru", "Ru", "Ru", "Ru", "Ru", "Ru", "Ru", "Ru", "Ru", "Ru", "Ru", "Ru", "Ru", "Ru", "Ru", "Ru", "Ru", "Ru", "Ru", "Ru", "Ru", "Ru", "Ru", "Ru", "Ru", "Ru", "Ru", "Ru", "Ru", "Ru", "Ru", "Ru", "Ru", "Ru", "Ru", "Ru", "Ru", "Ru", "Ru", "Ru", "Ru", "Ru", "Ru", "Ru", "Ru", "Ru", "Ru", "Ru", "Ru", "Ru", "Ru", "Ru", "Ru", "Ru", "Ru", "Ru", "Ru", "Ru", "Ru", "Ru", "Ru", "Ru", "Ru", "Ru", "Ru", "Ru", "Ru", "Ru", "Ru", "Ru"], "cell": [[10.8148, 0.0, 0.0], [-5.4074, 9.365892, 0.0], [0.0, 0.0, 12.7848]], "positions": [[0.0, 0.0, 0.0], [0.0, 1.560982, 2.1308], [0.0, 0.0, 4.2616], [0.0, 1.560982, 6.3924], [0.0, 0.0, 8.5232], [0.0, 1.560982, 10.654], [-1.35185, 2.341473, 0.0], [-1.35185, 3.902455, 2.1308], [-1.35185, 2.341473, 4.2616], [-1.35185, 3.902455, 6.3924], [-1.35185, 2.341473, 8.5232], [-1.35185, 3.902455, 10.654], [-2.7037, 4.682946, 0.0], [-2.7037, 6.243928, 2.1308], [-2.7037, 4.682946, 4.2616], [-2.7037, 6.243928, 6.3924], [-2.7037, 4.682946, 8.5232], [-2.7037, 6.243928, 10.654], [-4.05555, 7.024419, 0.0], [-4.05555, 8.585401, 2.1308], [-4.05555, 7.024419, 4.2616], [-4.05555, 8.585401, 6.3924], [-4.05555, 7.024419, 8.5232], [-4.05555, 8.585401, 10.654], [2.7037, 0.0, 0.0], [2.7037, 1.560982, 2.1308], [2.7037, 0.0, 4.2616], [2.7037, 1.560982, 6.3924], [2.7037, 0.0, 8.5232], [2.7037, 1.560982, 10.654], [1.35185, 2.341473, 0.0], [1.35185, 3.902455, 2.1308], [1.35185, 2.341473, 4.2616], [1.35185, 3.902455, 6.3924], [1.35185, 2.341473, 8.5232], [1.35185, 3.902455, 10.654], [0.0, 4.682946, 0.0], [0.0, 6.243928, 2.1308], [0.0, 4.682946, 4.2616], [0.0, 6.243928, 6.3924], [0.0, 4.682946, 8.5232], [0.0, 6.243928, 10.654], [-1.35185, 7.024419, 0.0], [-1.35185, 8.585401, 2.1308], [-1.35185, 7.024419, 4.2616], [-1.35185, 8.585401, 6.3924], [-1.35185, 7.024419, 8.5232], [-1.35185, 8.585401, 10.654], [5.4074, 0.0, 0.0], [5.4074, 1.560982, 2.1308], [5.4074, 0.0, 4.2616], [5.4074, 1.560982, 6.3924], [5.4074, 0.0, 8.5232], [5.4074, 1.560982, 10.654], [4.05555, 2.341473, 0.0], [4.05555, 3.902455, 2.1308], [4.05555, 2.341473, 4.2616], [4.05555, 3.902455, 6.3924], [4.05555, 2.341473, 8.5232], [4.05555, 3.902455, 10.654], [2.7037, 4.682946, 0.0], [2.7037, 6.243928, 2.1308], [2.7037, 4.682946, 4.2616], [2.7037, 6.243928, 6.3924], [2.7037, 4.682946, 8.5232], [2.7037, 6.243928, 10.654], [1.35185, 7.024419, 0.0], [1.35185, 8.585401, 2.1308], [1.35185, 7.024419, 4.2616], [1.35185, 8.585401, 6.3924], [1.35185, 7.024419, 8.5232], [1.35185, 8.585401, 10.654], [8.1111, 0.0, 0.0], [8.1111, 1.560982, 2.1308], [8.1111, 0.0, 4.2616], [8.1111, 1.560982, 6.3924], [8.1111, 0.0, 8.5232], [8.1111, 1.560982, 10.654], [6.75925, 2.341473, 0.0], [6.75925, 3.902455, 2.1308], [6.75925, 2.341473, 4.2616], [6.75925, 3.902455, 6.3924], [6.75925, 2.341473, 8.5232], [6.75925, 3.902455, 10.654], [5.4074, 4.682946, 0.0], [5.4074, 6.243928, 2.1308], [5.4074, 4.682946, 4.2616], [5.4074, 6.243928, 6.3924], [5.4074, 4.682946, 8.5232], [5.4074, 6.243928, 10.654], [4.05555, 7.024419, 0.0], [4.05555, 8.585401, 2.1308], [4.05555, 7.024419, 4.2616], [4.05555, 8.585401, 6.3924], [4.05555, 7.024419, 8.5232], [4.05555, 8.585401, 10.654]]}, "relaxed_by_dft_angstrom": {"symbols": ["Ru", "Ru", "Ru", "Ru", "Ru", "Ru", "Ru", "Ru", "Ru", "Ru", "Ru", "Ru", "Ru", "Ru", "Ru", "Ru", "Ru", "Ru", "Ru", "Ru", "Ru", "Ru", "Ru", "Ru", "Ru", "Ru", "Ru", "Ru", "Ru", "Ru", "Ru", "Ru", "Ru", "Ru", "Ru", "Ru", "Ru", "Ru", "Ru", "Ru", "Ru", "Ru", "Ru", "Ru", "Ru", "Ru", "Ru", "Ru", "Ru", "Ru", "Ru", "Ru", "Ru", "Ru", "Ru", "Ru", "Ru", "Ru", "Ru", "Ru", "Ru", "Ru", "Ru", "Ru", "Ru", "Ru", "Ru", "Ru", "Ru", "Ru", "Ru", "Ru", "Ru", "Ru", "Ru", "Ru", "Ru", "Ru", "Ru", "Ru", "Ru", "Ru", "Ru", "Ru", "Ru", "Ru", "Ru", "Ru", "Ru", "Ru", "Ru", "Ru", "Ru", "Ru", "Ru", "Ru"], "cell": [[10.8148, 0.0, 0.0], [-5.4074, 9.365892, 0.0], [0.0, 0.0, 12.7848]], "positions": [[-0.0, -0.0, -0.0], [0.0, 1.560982, 2.1308], [-0.0, -0.0, 4.2616], [0.0, 1.560982, 6.3924], [-0.0, -0.0, 8.5232], [0.0, 1.560982, 10.654], [-1.35185, 2.341473, -0.0], [-1.35185, 3.902455, 2.1308], [-1.35185, 2.341473, 4.2616], [-1.35185, 3.902455, 6.3924], [-1.35185, 2.341473, 8.5232], [-1.35185, 3.902455, 10.654], [-2.7037, 4.682946, -0.0], [-2.7037, 6.243928, 2.1308], [-2.7037, 4.682946, 4.2616], [-2.7037, 6.243928, 6.3924], [-2.7037, 4.682946, 8.5232], [-2.7037, 6.243928, 10.654], [-4.05555, 7.024419, -0.0], [-4.05555, 8.585401, 2.1308], [-4.05555, 7.024419, 4.2616], [-4.05555, 8.585401, 6.3924], [-4.05555, 7.024419, 8.5232], [-4.05555, 8.585401, 10.654], [2.7037, -0.0, -0.0], [2.7037, 1.560982, 2.1308], [2.7037, -0.0, 4.2616], [2.7037, 1.560982, 6.3924], [2.7037, -0.0, 8.5232], [2.7037, 1.560982, 10.654], [1.35185, 2.341473, -0.0], [1.35185, 3.902455, 2.1308], [1.35185, 2.341473, 4.2616], [1.35185, 3.902455, 6.3924], [1.35185, 2.341473, 8.5232], [1.35185, 3.902455, 10.654], [-0.0, 4.682946, -0.0], [0.0, 6.243928, 2.1308], [-0.0, 4.682946, 4.2616], [0.0, 6.243928, 6.3924], [-0.0, 4.682946, 8.5232], [0.0, 6.243928, 10.654], [-1.35185, 7.024419, -0.0], [-1.35185, 8.585401, 2.1308], [-1.35185, 7.024419, 4.2616], [-1.35185, 8.585401, 6.3924], [-1.35185, 7.024419, 8.5232], [-1.35185, 8.585401, 10.654], [5.4074, -0.0, -0.0], [5.4074, 1.560982, 2.1308], [5.4074, -0.0, 4.2616], [5.4074, 1.560982, 6.3924], [5.4074, -0.0, 8.5232], [5.4074, 1.560982, 10.654], [4.05555, 2.341473, -0.0], [4.05555, 3.902455, 2.1308], [4.05555, 2.341473, 4.2616], [4.05555, 3.902455, 6.3924], [4.05555, 2.341473, 8.5232], [4.05555, 3.902455, 10.654], [2.7037, 4.682946, -0.0], [2.7037, 6.243928, 2.1308], [2.7037, 4.682946, 4.2616], [2.7037, 6.243928, 6.3924], [2.7037, 4.682946, 8.5232], [2.7037, 6.243928, 10.654], [1.35185, 7.024419, -0.0], [1.35185, 8.585401, 2.1308], [1.35185, 7.024419, 4.2616], [1.35185, 8.585401, 6.3924], [1.35185, 7.024419, 8.5232], [1.35185, 8.585401, 10.654], [8.1111, -0.0, -0.0], [8.1111, 1.560982, 2.1308], [8.1111, -0.0, 4.2616], [8.1111, 1.560982, 6.3924], [8.1111, -0.0, 8.5232], [8.1111, 1.560982, 10.654], [6.75925, 2.341473, -0.0], [6.75925, 3.902455, 2.1308], [6.75925, 2.341473, 4.2616], [6.75925, 3.902455, 6.3924], [6.75925, 2.341473, 8.5232], [6.75925, 3.902455, 10.654], [5.4074, 4.682946, -0.0], [5.4074, 6.243928, 2.1308], [5.4074, 4.682946, 4.2616], [5.4074, 6.243928, 6.3924], [5.4074, 4.682946, 8.5232], [5.4074, 6.243928, 10.654], [4.05555, 7.024419, -0.0], [4.05555, 8.585401, 2.1308], [4.05555, 7.024419, 4.2616], [4.05555, 8.585401, 6.3924], [4.05555, 7.024419, 8.5232], [4.05555, 8.585401, 10.654]]}}, {"cell": "grain with one Ti", "site": "in place of one Ru, 12 neighbours at 2.66–2.72 Å and the next at 3.77", "energy_from_the_grain_eV": 0.0, "k_mesh": [5, 5, 5], "energy_eV": -562122.2689053409, "stress_GPa": [[-0.5748, -0.0, -0.0], [-0.0, -0.5748, -0.0], [-0.0, -0.0, -0.7212]], "total_site_moment_bohr_magnetons": 0.0, "start_made_by": "relaxation in the learned potential PET-OMat", "start_angstrom": {"symbols": ["Ti", "Ru", "Ru", "Ru", "Ru", "Ru", "Ru", "Ru", "Ru", "Ru", "Ru", "Ru", "Ru", "Ru", "Ru", "Ru", "Ru", "Ru", "Ru", "Ru", "Ru", "Ru", "Ru", "Ru", "Ru", "Ru", "Ru", "Ru", "Ru", "Ru", "Ru", "Ru", "Ru", "Ru", "Ru", "Ru", "Ru", "Ru", "Ru", "Ru", "Ru", "Ru", "Ru", "Ru", "Ru", "Ru", "Ru", "Ru", "Ru", "Ru", "Ru", "Ru", "Ru", "Ru", "Ru", "Ru", "Ru", "Ru", "Ru", "Ru", "Ru", "Ru", "Ru", "Ru", "Ru", "Ru", "Ru", "Ru", "Ru", "Ru", "Ru", "Ru", "Ru", "Ru", "Ru", "Ru", "Ru", "Ru", "Ru", "Ru", "Ru", "Ru", "Ru", "Ru", "Ru", "Ru", "Ru", "Ru", "Ru", "Ru", "Ru", "Ru", "Ru", "Ru", "Ru", "Ru"], "cell": [[10.8148, 0.0, 0.0], [-5.4074, 9.365892, 0.0], [0.0, 0.0, 12.7848]], "positions": [[0.000944, 0.003896, 0.004883], [0.000944, 1.573898, 2.149999], [0.000944, 0.003896, 4.251316], [0.000944, 1.560229, 6.397283], [0.000944, 0.003896, 8.54325], [0.000944, 1.573898, 10.644567], [-1.371252, 2.359578, 0.004883], [-1.350691, 3.907614, 2.140515], [-1.355632, 2.345795, 4.274762], [-1.351191, 3.908666, 6.397283], [-1.355632, 2.345795, 8.519804], [-1.350691, 3.907614, 10.654051], [-2.699868, 4.68851, 0.004883], [-2.701555, 6.247379, 2.140515], [-2.703387, 4.686478, 4.266852], [-2.700894, 6.24642, 6.397283], [-2.703387, 4.686478, 8.527714], [-2.701555, 6.247379, 10.654051], [-4.052474, 7.003591, 0.004883], [-4.046795, 8.584788, 2.149999], [-4.056601, 7.024009, 4.274762], [-4.058632, 8.591622, 6.397283], [-4.056601, 7.024009, 8.519804], [-4.046795, 8.584788, 10.644567], [2.727122, 0.014412, 0.004883], [2.699952, 1.562169, 2.13336], [2.707376, 0.007777, 4.274762], [2.704066, 1.564544, 6.397283], [2.707376, 0.007777, 8.519804], [2.699952, 1.562169, 10.661206], [1.37314, 2.359578, 0.004883], [1.352579, 3.907614, 2.140515], [1.357521, 2.345795, 4.274762], [1.353079, 3.908666, 6.397283], [1.357521, 2.345795, 8.519804], [1.352579, 3.907614, 10.654051], [0.000944, 4.682861, 0.004883], [0.000944, 6.247824, 2.134292], [0.000944, 4.687279, 4.267113], [0.000944, 6.247824, 6.397283], [0.000944, 4.687279, 8.527453], [0.000944, 6.247824, 10.660274], [-1.354353, 7.030306, 0.004883], [-1.34992, 8.58848, 2.140515], [-1.350528, 7.028097, 4.267113], [-1.348759, 8.588387, 6.397283], [-1.350528, 7.028097, 8.527453], [-1.34992, 8.58848, 10.654051], [5.408344, 0.000562, 0.004883], [5.408344, 1.564246, 2.135486], [5.408344, 0.004625, 4.266852], [5.408344, 1.565916, 6.397283], [5.408344, 0.004625, 8.527714], [5.408344, 1.564246, 10.65908], [4.055575, 2.344839, 0.004883], [4.055946, 3.906668, 2.135486], [4.055667, 2.344892, 4.264881], [4.057393, 3.905833, 6.397283], [4.055667, 2.344892, 8.529685], [4.055946, 3.906668, 10.65908], [2.701756, 4.68851, 0.004883], [2.703443, 6.247379, 2.140515], [2.705275, 4.686478, 4.266852], [2.702782, 6.24642, 6.397283], [2.705275, 4.686478, 8.527714], [2.703443, 6.247379, 10.654051], [1.356242, 7.030306, 0.004883], [1.351808, 8.58848, 2.140515], [1.352416, 7.028097, 4.267113], [1.350647, 8.588387, 6.397283], [1.352416, 7.028097, 8.527453], [1.351808, 8.58848, 10.654051], [8.089566, 0.014412, 0.004883], [8.116736, 1.562169, 2.13336], [8.109312, 0.007777, 4.274762], [8.112622, 1.564544, 6.397283], [8.109312, 0.007777, 8.519804], [8.116736, 1.562169, 10.661206], [6.761113, 2.344839, 0.004883], [6.760742, 3.906668, 2.135486], [6.761021, 2.344892, 4.264881], [6.759295, 3.905833, 6.397283], [6.761021, 2.344892, 8.529685], [6.760742, 3.906668, 10.65908], [5.408344, 4.687903, 0.004883], [5.408344, 6.253242, 2.13336], [5.408344, 4.687797, 4.264881], [5.408344, 6.248492, 6.397283], [5.408344, 4.687797, 8.529685], [5.408344, 6.253242, 10.661206], [4.054362, 7.003591, 0.004883], [4.048683, 8.584788, 2.149999], [4.058489, 7.024009, 4.274762], [4.060521, 8.591622, 6.397283], [4.058489, 7.024009, 8.519804], [4.048683, 8.584788, 10.644567]]}, "relaxed_by_dft_angstrom": {"symbols": ["Ti", "Ru", "Ru", "Ru", "Ru", "Ru", "Ru", "Ru", "Ru", "Ru", "Ru", "Ru", "Ru", "Ru", "Ru", "Ru", "Ru", "Ru", "Ru", "Ru", "Ru", "Ru", "Ru", "Ru", "Ru", "Ru", "Ru", "Ru", "Ru", "Ru", "Ru", "Ru", "Ru", "Ru", "Ru", "Ru", "Ru", "Ru", "Ru", "Ru", "Ru", "Ru", "Ru", "Ru", "Ru", "Ru", "Ru", "Ru", "Ru", "Ru", "Ru", "Ru", "Ru", "Ru", "Ru", "Ru", "Ru", "Ru", "Ru", "Ru", "Ru", "Ru", "Ru", "Ru", "Ru", "Ru", "Ru", "Ru", "Ru", "Ru", "Ru", "Ru", "Ru", "Ru", "Ru", "Ru", "Ru", "Ru", "Ru", "Ru", "Ru", "Ru", "Ru", "Ru", "Ru", "Ru", "Ru", "Ru", "Ru", "Ru", "Ru", "Ru", "Ru", "Ru", "Ru", "Ru"], "cell": [[10.8148, 0.0, 0.0], [-5.4074, 9.365892, 0.0], [0.0, 0.0, 12.7848]], "positions": [[0.000944, 0.003896, 0.004883], [0.000944, 1.574664, 2.152665], [0.000944, 0.003896, 4.254902], [0.000944, 1.563809, 6.397283], [0.000944, 0.003896, 8.539664], [0.000944, 1.574664, 10.641901], [-1.368528, 2.359562, 0.004883], [-1.350961, 3.905566, 2.140699], [-1.358745, 2.345462, 4.274671], [-1.351521, 3.909417, 6.397283], [-1.358745, 2.345462, 8.519895], [-1.350961, 3.905566, 10.653867], [-2.699315, 4.688829, 0.004883], [-2.703463, 6.248169, 2.140699], [-2.70403, 4.686107, 4.26907], [-2.700408, 6.245759, 6.397283], [-2.70403, 4.686107, 8.525496], [-2.703463, 6.248169, 10.653867], [-4.051126, 7.005957, 0.004883], [-4.046131, 8.584404, 2.152665], [-4.058446, 7.02148, 4.274671], [-4.055532, 8.589832, 6.397283], [-4.058446, 7.02148, 8.519895], [-4.046131, 8.584404, 10.641901], [2.725747, 0.012061, 0.004883], [2.698709, 1.561452, 2.132444], [2.708644, 0.010639, 4.274671], [2.703493, 1.564214, 6.397283], [2.708644, 0.010639, 8.519895], [2.698709, 1.561452, 10.662122], [1.370417, 2.359562, 0.004883], [1.352849, 3.905566, 2.140699], [1.360633, 2.345462, 4.274671], [1.353409, 3.909417, 6.397283], [1.360633, 2.345462, 8.519895], [1.352849, 3.905566, 10.653867], [0.000944, 4.682425, 0.004883], [0.000944, 6.247824, 2.136138], [0.000944, 4.687753, 4.267111], [0.000944, 6.247824, 6.397283], [0.000944, 4.687753, 8.527455], [0.000944, 6.247824, 10.658428], [-1.354732, 7.030524, 0.004883], [-1.351559, 8.589737, 2.140699], [-1.350117, 7.02786, 4.267111], [-1.347943, 8.588297, 6.397283], [-1.350117, 7.02786, 8.527455], [-1.351559, 8.589737, 10.653867], [5.408344, -7.7e-05, 0.004883], [5.408344, 1.564235, 2.135799], [5.408344, 0.005368, 4.26907], [5.408344, 1.565642, 6.397283], [5.408344, 0.005368, 8.525496], [5.408344, 1.564235, 10.658767], [4.051645, 2.34257, 0.004883], [4.055937, 3.906673, 2.135799], [4.055398, 2.344736, 4.264585], [4.057155, 3.90597, 6.397283], [4.055398, 2.344736, 8.529981], [4.055937, 3.906673, 10.658767], [2.701203, 4.688829, 0.004883], [2.705351, 6.248169, 2.140699], [2.705918, 4.686107, 4.26907], [2.702296, 6.245759, 6.397283], [2.705918, 4.686107, 8.525496], [2.705351, 6.248169, 10.653867], [1.35662, 7.030524, 0.004883], [1.353447, 8.589737, 2.140699], [1.352005, 7.02786, 4.267111], [1.349831, 8.588297, 6.397283], [1.352005, 7.02786, 8.527455], [1.353447, 8.589737, 10.653867], [8.090941, 0.012061, 0.004883], [8.117979, 1.561452, 2.132444], [8.108045, 0.010639, 4.274671], [8.113195, 1.564214, 6.397283], [8.108045, 0.010639, 8.519895], [8.117979, 1.561452, 10.662122], [6.765043, 2.34257, 0.004883], [6.760751, 3.906673, 2.135799], [6.76129, 2.344736, 4.264585], [6.759533, 3.90597, 6.397283], [6.76129, 2.344736, 8.529981], [6.760751, 3.906673, 10.658767], [5.408344, 4.692441, 0.004883], [5.408344, 6.254678, 2.132444], [5.408344, 4.688108, 4.264585], [5.408344, 6.249153, 6.397283], [5.408344, 4.688108, 8.529981], [5.408344, 6.254678, 10.662122], [4.053014, 7.005957, 0.004883], [4.048019, 8.584404, 2.152665], [4.060334, 7.02148, 4.274671], [4.05742, 8.589832, 6.397283], [4.060334, 7.02148, 8.519895], [4.048019, 8.584404, 10.641901]]}}, {"cell": "clean Σ7(21-30) tilt boundary", "k_mesh": [4, 5, 2], "energy_eV": -518367.3519199305, "stress_GPa": [[-1.9468, 0.0, -0.1943], [0.0, -1.3993, 0.0], [-0.1943, 0.0, 0.2941]], "total_site_moment_bohr_magnetons": 0.0, "start_made_by": "relaxation in the learned potential PET-OMat", "start_angstrom": {"symbols": ["Ru", "Ru", "Ru", "Ru", "Ru", "Ru", "Ru", "Ru", "Ru", "Ru", "Ru", "Ru", "Ru", "Ru", "Ru", "Ru", "Ru", "Ru", "Ru", "Ru", "Ru", "Ru", "Ru", "Ru", "Ru", "Ru", "Ru", "Ru", "Ru", "Ru", "Ru", "Ru", "Ru", "Ru", "Ru", "Ru", "Ru", "Ru", "Ru", "Ru", "Ru", "Ru", "Ru", "Ru", "Ru", "Ru", "Ru", "Ru", "Ru", "Ru", "Ru", "Ru", "Ru", "Ru", "Ru", "Ru", "Ru", "Ru", "Ru", "Ru", "Ru", "Ru", "Ru", "Ru", "Ru", "Ru", "Ru", "Ru", "Ru", "Ru", "Ru", "Ru", "Ru", "Ru", "Ru", "Ru", "Ru", "Ru", "Ru", "Ru", "Ru", "Ru", "Ru", "Ru", "Ru", "Ru", "Ru", "Ru"], "cell": [[8.5232, 0.0, 0.0], [0.0, 7.153318, 0.0], [1.70464, 0.0, 19.963102]], "positions": [[2.776011, 2.467743, 15.39918], [4.81435, 0.773659, 15.719902], [2.808859, 4.809463, 16.422258], [4.910156, 3.308868, 16.615351], [2.728512, 0.270566, 17.133561], [4.891483, 5.930057, 17.470215], [2.756211, 2.788362, 18.078582], [4.881137, 1.284975, 18.338855], [2.767071, 5.379304, 18.95498], [4.892705, 3.832356, 19.229319], [2.755168, 0.773532, 19.828741], [3.191268, 6.391709, 0.158224], [1.053731, 3.332886, 0.757645], [3.179365, 1.785938, 1.031984], [1.065299, 5.880266, 1.648109], [3.190225, 4.376879, 1.908382], [1.054953, 1.235184, 2.516749], [3.217925, 6.894676, 2.853404], [1.03628, 3.856374, 3.371614], [3.137577, 2.355778, 3.564706], [1.132086, 6.391582, 4.267062], [3.170425, 4.697498, 4.587784], [1.891945, 6.044402, 14.569336], [4.115206, 4.350318, 14.248614], [1.859097, 1.232805, 13.546257], [4.0194, 6.885527, 13.353165], [1.939445, 3.847225, 12.834955], [4.038073, 2.353398, 12.4983], [1.911745, 6.365021, 11.889934], [4.048419, 4.861634, 11.62966], [1.900885, 1.802645, 11.013536], [4.036851, 0.255697, 10.739197], [1.912788, 4.350191, 10.139775], [4.033648, 2.81505, 9.847189], [1.909585, 6.909545, 9.247768], [4.045551, 5.362597, 8.973429], [1.898017, 2.303607, 8.357304], [4.034691, 0.800221, 8.097031], [1.908363, 4.811843, 7.488664], [4.006992, 3.318017, 7.15201], [1.927036, 0.279715, 6.6338], [4.087339, 5.932437, 6.440707], [1.83123, 2.814923, 5.738351], [4.054491, 1.120839, 5.417629], [7.037611, 2.467743, 15.39918], [9.07595, 0.773659, 15.719902], [7.070459, 4.809463, 16.422258], [9.171756, 3.308868, 16.615351], [6.990112, 0.270566, 17.133561], [9.153083, 5.930057, 17.470215], [7.017811, 2.788362, 18.078582], [9.142737, 1.284975, 18.338855], [7.028671, 5.379304, 18.95498], [9.154305, 3.832356, 19.229319], [7.016768, 0.773532, 19.828741], [7.452868, 6.391709, 0.158224], [5.315331, 3.332886, 0.757645], [7.440965, 1.785938, 1.031984], [5.326899, 5.880266, 1.648109], [7.451825, 4.376879, 1.908382], [5.316553, 1.235184, 2.516749], [7.479525, 6.894676, 2.853404], [5.29788, 3.856374, 3.371614], [7.399177, 2.355778, 3.564706], [5.393686, 6.391582, 4.267062], [7.432025, 4.697498, 4.587784], [6.153545, 6.044402, 14.569336], [8.376806, 4.350318, 14.248614], [6.120697, 1.232805, 13.546257], [8.281, 6.885527, 13.353165], [6.201045, 3.847225, 12.834955], [8.299673, 2.353398, 12.4983], [6.173345, 6.365021, 11.889934], [8.310019, 4.861634, 11.62966], [6.162485, 1.802645, 11.013536], [8.298451, 0.255697, 10.739197], [6.174388, 4.350191, 10.139775], [8.295248, 2.81505, 9.847189], [6.171185, 6.909545, 9.247768], [8.307151, 5.362597, 8.973429], [6.159617, 2.303607, 8.357304], [8.296291, 0.800221, 8.097031], [6.169963, 4.811843, 7.488664], [8.268592, 3.318017, 7.15201], [6.188636, 0.279715, 6.6338], [8.348939, 5.932437, 6.440707], [6.09283, 2.814923, 5.738351], [8.316091, 1.120839, 5.417629]]}, "relaxed_by_dft_angstrom": {"symbols": ["Ru", "Ru", "Ru", "Ru", "Ru", "Ru", "Ru", "Ru", "Ru", "Ru", "Ru", "Ru", "Ru", "Ru", "Ru", "Ru", "Ru", "Ru", "Ru", "Ru", "Ru", "Ru", "Ru", "Ru", "Ru", "Ru", "Ru", "Ru", "Ru", "Ru", "Ru", "Ru", "Ru", "Ru", "Ru", "Ru", "Ru", "Ru", "Ru", "Ru", "Ru", "Ru", "Ru", "Ru", "Ru", "Ru", "Ru", "Ru", "Ru", "Ru", "Ru", "Ru", "Ru", "Ru", "Ru", "Ru", "Ru", "Ru", "Ru", "Ru", "Ru", "Ru", "Ru", "Ru", "Ru", "Ru", "Ru", "Ru", "Ru", "Ru", "Ru", "Ru", "Ru", "Ru", "Ru", "Ru", "Ru", "Ru", "Ru", "Ru", "Ru", "Ru", "Ru", "Ru", "Ru", "Ru", "Ru", "Ru"], "cell": [[8.5232, 0.0, 0.0], [0.0, 7.153318, 0.0], [1.70464, 0.0, 19.963102]], "positions": [[2.792939, 2.470579, 15.385663], [4.820038, 0.774963, 15.722525], [2.79721, 4.809615, 16.422747], [4.915034, 3.316141, 16.624051], [2.727698, 0.266132, 17.116726], [4.895806, 5.927528, 17.459346], [2.752251, 2.7919, 18.072593], [4.882865, 1.288611, 18.333454], [2.772863, 5.387952, 18.953972], [4.893718, 3.840813, 19.221853], [2.755332, 0.76991, 19.826138], [3.191104, 6.395331, 0.160826], [1.052719, 3.324428, 0.765111], [3.173573, 1.777289, 1.032992], [1.063571, 5.87663, 1.65351], [3.194185, 4.373341, 1.914371], [1.05063, 1.237713, 2.527618], [3.218738, 6.89911, 2.870238], [1.031402, 3.849101, 3.362913], [3.149226, 2.355627, 3.564217], [1.126398, 6.390279, 4.264439], [3.153497, 4.694662, 4.601301], [1.875017, 6.047238, 14.582852], [4.109518, 4.351622, 14.24599], [1.870746, 1.232956, 13.545768], [4.014522, 6.8928, 13.344464], [1.940258, 3.842791, 12.851789], [4.03375, 2.350869, 12.509169], [1.915705, 6.368559, 11.895922], [4.046691, 4.86527, 11.635061], [1.895093, 1.811293, 11.014543], [4.035839, 0.264154, 10.746662], [1.912624, 4.346569, 10.142377], [4.033812, 2.818672, 9.844587], [1.910598, 6.901087, 9.240302], [4.051343, 5.353948, 8.972421], [1.899745, 2.299971, 8.351903], [4.030731, 0.796682, 8.091042], [1.912686, 4.814372, 7.477795], [4.006178, 3.322451, 7.135175], [1.931914, 0.272442, 6.6425], [4.07569, 5.932286, 6.441196], [1.836918, 2.81362, 5.740974], [4.071419, 1.118003, 5.404112], [7.054539, 2.470579, 15.385663], [9.081638, 0.774963, 15.722525], [7.05881, 4.809615, 16.422747], [9.176634, 3.316141, 16.624051], [6.989298, 0.266132, 17.116726], [9.157406, 5.927528, 17.459346], [7.013851, 2.7919, 18.072593], [9.144465, 1.288611, 18.333454], [7.034463, 5.387952, 18.953972], [9.155318, 3.840813, 19.221853], [7.016932, 0.76991, 19.826138], [7.452704, 6.395331, 0.160826], [5.314319, 3.324428, 0.765111], [7.435173, 1.777289, 1.032992], [5.325171, 5.87663, 1.65351], [7.455785, 4.373341, 1.914371], [5.31223, 1.237713, 2.527618], [7.480338, 6.89911, 2.870238], [5.293002, 3.849101, 3.362913], [7.410826, 2.355627, 3.564217], [5.387998, 6.390279, 4.264439], [7.415097, 4.694662, 4.601301], [6.136617, 6.047238, 14.582852], [8.371118, 4.351622, 14.24599], [6.132346, 1.232956, 13.545768], [8.276122, 6.8928, 13.344464], [6.201858, 3.842791, 12.851789], [8.29535, 2.350869, 12.509169], [6.177305, 6.368559, 11.895922], [8.308291, 4.86527, 11.635061], [6.156693, 1.811293, 11.014543], [8.297439, 0.264154, 10.746662], [6.174224, 4.346569, 10.142377], [8.295412, 2.818672, 9.844587], [6.172198, 6.901087, 9.240302], [8.312943, 5.353948, 8.972421], [6.161345, 2.299971, 8.351903], [8.292331, 0.796682, 8.091042], [6.174286, 4.814372, 7.477795], [8.267778, 3.322451, 7.135175], [6.193514, 0.272442, 6.6425], [8.33729, 5.932286, 6.441196], [6.098518, 2.81362, 5.740974], [8.333019, 1.118003, 5.404112]]}}, {"cell": "Σ7(21-30) tilt boundary with one Ti", "site": "in place of one Ru, 0.2 Å from site 2, 10 neighbours at 2.53–2.94 Å and the next at 3.42", "energy_from_the_grain_eV": -0.357, "k_mesh": [4, 5, 2], "energy_eV": -514982.5582911474, "stress_GPa": [[-2.3447, -0.1315, 0.1288], [-0.1315, -1.8202, 0.3406], [0.1288, 0.3406, -0.1361]], "total_site_moment_bohr_magnetons": 0.0, "start_made_by": "relaxation in the learned potential PET-OMat", "start_angstrom": {"symbols": ["Ru", "Ru", "Ru", "Ru", "Ru", "Ru", "Ru", "Ru", "Ru", "Ru", "Ru", "Ru", "Ru", "Ru", "Ru", "Ru", "Ru", "Ru", "Ru", "Ru", "Ru", "Ru", "Ru", "Ru", "Ru", "Ru", "Ru", "Ru", "Ru", "Ru", "Ru", "Ru", "Ru", "Ru", "Ru", "Ru", "Ru", "Ru", "Ru", "Ru", "Ru", "Ru", "Ti", "Ru", "Ru", "Ru", "Ru", "Ru", "Ru", "Ru", "Ru", "Ru", "Ru", "Ru", "Ru", "Ru", "Ru", "Ru", "Ru", "Ru", "Ru", "Ru", "Ru", "Ru", "Ru", "Ru", "Ru", "Ru", "Ru", "Ru", "Ru", "Ru", "Ru", "Ru", "Ru", "Ru", "Ru", "Ru", "Ru", "Ru", "Ru", "Ru", "Ru", "Ru", "Ru", "Ru", "Ru", "Ru"], "cell": [[8.5232, 0.0, 0.0], [0.0, 7.153318, 0.0], [1.70464, 0.0, 19.963102]], "positions": [[2.800012, 2.47996, 15.387383], [4.827929, 0.789275, 15.729602], [2.812688, 4.82396, 16.42686], [4.926069, 3.331734, 16.62817], [2.73967, 0.284334, 17.124716], [4.910145, 5.945326, 17.464478], [2.765435, 2.811141, 18.07183], [4.896961, 1.309553, 18.340894], [2.787777, 5.407975, 18.956092], [4.911026, 3.860676, 19.223534], [2.771975, 0.790448, 19.831255], [3.208576, 6.419267, 0.162858], [1.07091, 3.347429, 0.752542], [3.191364, 1.799451, 1.044737], [1.078732, 5.915355, 1.640932], [3.211392, 4.401698, 1.911549], [1.078827, 1.269394, 2.553031], [3.23093, 6.923337, 2.881836], [1.045614, 3.886139, 3.308759], [3.200727, 2.385294, 3.583052], [1.125044, 6.406857, 4.271152], [3.140445, 4.745653, 4.617881], [1.865262, 6.043873, 14.593499], [4.10877, 4.350666, 14.248321], [1.869232, 1.225788, 13.550548], [4.007103, 6.887178, 13.354749], [1.934254, 3.833808, 12.863934], [4.026102, 2.341266, 12.516175], [1.907241, 6.358767, 11.908207], [4.038008, 4.853944, 11.645296], [1.885737, 1.799391, 11.013949], [4.026589, 0.251406, 10.756378], [1.903842, 4.332114, 10.15364], [4.022848, 2.8086, 9.852488], [1.897705, 6.8779, 9.254083], [4.044709, 5.336391, 8.993057], [1.890622, 2.281411, 8.360357], [4.008575, 0.786806, 8.093385], [1.915629, 4.828292, 7.490162], [3.976489, 3.302558, 7.108542], [1.914527, 0.242654, 6.650246], [4.084686, 5.905566, 6.465815], [1.668334, 2.737577, 5.631212], [4.055518, 1.097056, 5.395028], [7.060123, 2.479195, 15.390097], [9.089945, 0.789246, 15.728005], [7.073583, 4.823263, 16.428957], [9.187273, 3.331642, 16.625807], [7.001142, 0.283127, 17.125092], [9.171237, 5.945138, 17.463329], [7.02691, 2.809446, 18.075677], [9.158335, 1.309813, 18.337908], [7.048312, 5.406683, 18.958494], [9.168831, 3.859674, 19.221929], [7.033216, 0.791704, 19.832417], [7.465837, 6.419211, 0.160032], [5.329723, 3.342476, 0.770785], [7.45538, 1.798232, 1.042417], [5.340439, 5.903018, 1.65743], [7.464657, 4.400844, 1.899854], [5.345509, 1.252744, 2.537886], [7.493763, 6.921057, 2.876031], [5.3128, 3.87778, 3.370904], [7.448286, 2.382707, 3.574635], [5.399392, 6.395658, 4.27622], [7.443433, 4.699633, 4.596588], [6.12673, 6.044177, 14.595427], [8.368501, 4.350703, 14.249251], [6.128299, 1.226822, 13.554083], [8.268576, 6.887287, 13.355847], [6.195962, 3.831677, 12.862425], [8.289036, 2.34058, 12.519829], [6.169182, 6.358049, 11.909824], [8.300485, 4.853539, 11.645217], [6.146164, 1.799231, 11.023057], [8.28711, 0.253119, 10.759839], [6.163168, 4.331696, 10.156961], [8.284419, 2.803062, 9.857653], [6.159724, 6.889246, 9.256202], [8.30068, 5.334464, 8.991973], [6.135496, 2.277489, 8.363084], [8.287848, 0.783531, 8.100018], [6.159853, 4.796245, 7.496322], [8.241285, 3.300503, 7.158273], [6.168333, 0.248316, 6.680283], [8.329258, 5.889696, 6.469795], [6.089456, 2.806972, 5.742542], [8.247182, 1.057385, 5.425008]]}, "relaxed_by_dft_angstrom": {"symbols": ["Ru", "Ru", "Ru", "Ru", "Ru", "Ru", "Ru", "Ru", "Ru", "Ru", "Ru", "Ru", "Ru", "Ru", "Ru", "Ru", "Ru", "Ru", "Ru", "Ru", "Ru", "Ru", "Ru", "Ru", "Ru", "Ru", "Ru", "Ru", "Ru", "Ru", "Ru", "Ru", "Ru", "Ru", "Ru", "Ru", "Ru", "Ru", "Ru", "Ru", "Ru", "Ru", "Ti", "Ru", "Ru", "Ru", "Ru", "Ru", "Ru", "Ru", "Ru", "Ru", "Ru", "Ru", "Ru", "Ru", "Ru", "Ru", "Ru", "Ru", "Ru", "Ru", "Ru", "Ru", "Ru", "Ru", "Ru", "Ru", "Ru", "Ru", "Ru", "Ru", "Ru", "Ru", "Ru", "Ru", "Ru", "Ru", "Ru", "Ru", "Ru", "Ru", "Ru", "Ru", "Ru", "Ru", "Ru", "Ru"], "cell": [[8.5232, 0.0, 0.0], [0.0, 7.153318, 0.0], [1.70464, 0.0, 19.963102]], "positions": [[2.79743, 2.478287, 15.388789], [4.828933, 0.787537, 15.729724], [2.815296, 4.823033, 16.428209], [4.924835, 3.329539, 16.62561], [2.739145, 0.279729, 17.124859], [4.909495, 5.943155, 17.463792], [2.766755, 2.809478, 18.071008], [4.897502, 1.30649, 18.337523], [2.789905, 5.407359, 18.956518], [4.911236, 3.85849, 19.225312], [2.77125, 0.789345, 19.829982], [3.211383, 6.415356, 0.164388], [1.074994, 3.343883, 0.753147], [3.190695, 1.798814, 1.045756], [1.077986, 5.905183, 1.641177], [3.215394, 4.400085, 1.913253], [1.080861, 1.262382, 2.542598], [3.228604, 6.913632, 2.870455], [1.041452, 3.885591, 3.306318], [3.1949, 2.37715, 3.585796], [1.129097, 6.406808, 4.273712], [3.138498, 4.746678, 4.627773], [1.868083, 6.044535, 14.5912], [4.109093, 4.352015, 14.249013], [1.865893, 1.226653, 13.548747], [4.009963, 6.888115, 13.356039], [1.935982, 3.834667, 12.865584], [4.026719, 2.343332, 12.520249], [1.908086, 6.359662, 11.909015], [4.035786, 4.85804, 11.644461], [1.884833, 1.80216, 11.015285], [4.027623, 0.254439, 10.756784], [1.903446, 4.330974, 10.149329], [4.020771, 2.810261, 9.848615], [1.900773, 6.88789, 9.246931], [4.041558, 5.345669, 8.994307], [1.887952, 2.284612, 8.360832], [4.011733, 0.789038, 8.091798], [1.922764, 4.832714, 7.481167], [3.986221, 3.30494, 7.129743], [1.908931, 0.261728, 6.637151], [4.086983, 5.910856, 6.463478], [1.639278, 2.752078, 5.618492], [4.063197, 1.109424, 5.394656], [7.05766, 2.479274, 15.393381], [9.09176, 0.78845, 15.727438], [7.075766, 4.823337, 16.430852], [9.185432, 3.329434, 16.624012], [7.002393, 0.280731, 17.124046], [9.17059, 5.942561, 17.462028], [7.027068, 2.807456, 18.076793], [9.159274, 1.306999, 18.335489], [7.050468, 5.405841, 18.959862], [9.16968, 3.856921, 19.220546], [7.032204, 0.790636, 19.83104], [7.469491, 6.415164, 0.159393], [5.333074, 3.338628, 0.773855], [7.45362, 1.795943, 1.042087], [5.340516, 5.897957, 1.657471], [7.46307, 4.396567, 1.897825], [5.345301, 1.246544, 2.5258], [7.492225, 6.916076, 2.871256], [5.313369, 3.875602, 3.378704], [7.450969, 2.375164, 3.573187], [5.402442, 6.404168, 4.273785], [7.455991, 4.697731, 4.590518], [6.129928, 6.043424, 14.593826], [8.369878, 4.351128, 14.249704], [6.128038, 1.227747, 13.555858], [8.270772, 6.886482, 13.35674], [6.19626, 3.833281, 12.86405], [8.287453, 2.343147, 12.519857], [6.171043, 6.357267, 11.909653], [8.300923, 4.85578, 11.644007], [6.143944, 1.802019, 11.027807], [8.28981, 0.257463, 10.763501], [6.163123, 4.334614, 10.155472], [8.284704, 2.803662, 9.857009], [6.162829, 6.890357, 9.261007], [8.305984, 5.335446, 8.9888], [6.129443, 2.272383, 8.365887], [8.291478, 0.784085, 8.100465], [6.154468, 4.795838, 7.503534], [8.245127, 3.302148, 7.171762], [6.161089, 0.249422, 6.687323], [8.333768, 5.88269, 6.469403], [6.092468, 2.823106, 5.748882], [8.212697, 1.048868, 5.433131]]}}, {"cell": "Σ7(21-30) tilt boundary with one Ti", "site": "in place of one Ru, 0.1 Å from site 6, 12 neighbours at 2.52–3.02 Å and the next at 3.67", "energy_from_the_grain_eV": -0.038, "k_mesh": [4, 5, 2], "energy_eV": -514982.2382720973, "stress_GPa": [[-2.3694, 0.0186, -0.2116], [0.0186, -1.866, 0.2957], [-0.2116, 0.2957, -0.2817]], "total_site_moment_bohr_magnetons": 0.0, "start_made_by": "relaxation in the learned potential PET-OMat", "start_angstrom": {"symbols": ["Ru", "Ru", "Ru", "Ru", "Ru", "Ru", "Ru", "Ru", "Ru", "Ru", "Ru", "Ru", "Ru", "Ru", "Ru", "Ru", "Ru", "Ru", "Ru", "Ru", "Ru", "Ru", "Ru", "Ru", "Ru", "Ru", "Ru", "Ru", "Ru", "Ru", "Ru", "Ru", "Ru", "Ru", "Ru", "Ru", "Ru", "Ru", "Ru", "Ru", "Ru", "Ru", "Ru", "Ru", "Ru", "Ru", "Ru", "Ru", "Ru", "Ru", "Ru", "Ru", "Ru", "Ru", "Ru", "Ru", "Ru", "Ru", "Ru", "Ru", "Ru", "Ru", "Ru", "Ru", "Ru", "Ru", "Ru", "Ru", "Ru", "Ru", "Ti", "Ru", "Ru", "Ru", "Ru", "Ru", "Ru", "Ru", "Ru", "Ru", "Ru", "Ru", "Ru", "Ru", "Ru", "Ru", "Ru", "Ru"], "cell": [[8.5232, 0.0, 0.0], [0.0, 7.153318, 0.0], [1.70464, 0.0, 19.963102]], "positions": [[2.793195, 2.459461, 15.386967], [4.813764, 0.778935, 15.733435], [2.791836, 4.797675, 16.432597], [4.914766, 3.305177, 16.62547], [2.72687, 0.253938, 17.125233], [4.895645, 5.916622, 17.462099], [2.755047, 2.779926, 18.082284], [4.882474, 1.276981, 18.344297], [2.77182, 5.377953, 18.955753], [4.892935, 3.831272, 19.226448], [2.754542, 0.759359, 19.834047], [3.190113, 6.385248, 0.166763], [1.0526, 3.315537, 0.77081], [3.172792, 1.767507, 1.038653], [1.063276, 5.868057, 1.659549], [3.193964, 4.364926, 1.91881], [1.050223, 1.229262, 2.532999], [3.21856, 6.89145, 2.874967], [1.031957, 3.843563, 3.367229], [3.145235, 2.349568, 3.567297], [1.125849, 6.386593, 4.270893], [3.155909, 4.690805, 4.605729], [1.886902, 6.065859, 14.585325], [4.093707, 4.384749, 14.266507], [1.868523, 1.242804, 13.543062], [4.022122, 6.901939, 13.34549], [1.94035, 3.855526, 12.840947], [4.017478, 2.356899, 12.514999], [1.917538, 6.384606, 11.897765], [4.039955, 4.879061, 11.639275], [1.892483, 1.827156, 11.008321], [4.034167, 0.28004, 10.746094], [1.912133, 4.355772, 10.134735], [4.031724, 2.832818, 9.851206], [1.908302, 6.914002, 9.24025], [4.048506, 5.368696, 8.971133], [1.898742, 2.312456, 8.354112], [4.029804, 0.809316, 8.09321], [1.911054, 4.826649, 7.476072], [4.004004, 3.334551, 7.135517], [1.931631, 0.282173, 6.643122], [4.071563, 5.944046, 6.441986], [1.83598, 2.819799, 5.745199], [4.074331, 1.126411, 5.406746], [7.07812, 2.43339, 15.400228], [9.087118, 0.765759, 15.731446], [7.044629, 4.782102, 16.424643], [9.183478, 3.304565, 16.646916], [6.991809, 0.249687, 17.134132], [9.153638, 5.912537, 17.461432], [7.012602, 2.776733, 18.084545], [9.145733, 1.277479, 18.342634], [7.033946, 5.375418, 18.955927], [9.154657, 3.829889, 19.231378], [7.016823, 0.758793, 19.834616], [7.452055, 6.384526, 0.166804], [5.3131, 3.314855, 0.77132], [7.434744, 1.767948, 1.039303], [5.32483, 5.867628, 1.658417], [7.455872, 4.365103, 1.919963], [5.31196, 1.229217, 2.533288], [7.480054, 6.891432, 2.875613], [5.293116, 3.843516, 3.366743], [7.406885, 2.349944, 3.567627], [5.387067, 6.386692, 4.270271], [7.417261, 4.691323, 4.605648], [6.153278, 6.092773, 14.604366], [8.389696, 4.373533, 14.280657], [6.123803, 1.262676, 13.549292], [8.277941, 6.898129, 13.344373], [6.218825, 3.909772, 12.981765], [8.30617, 2.361777, 12.512618], [6.176604, 6.391083, 11.899805], [8.314127, 4.876553, 11.640031], [6.153338, 1.832136, 11.006706], [8.297249, 0.279292, 10.747191], [6.169964, 4.352597, 10.117806], [8.292017, 2.832572, 9.85148], [6.170784, 6.918001, 9.24419], [8.311726, 5.367661, 8.972562], [6.160081, 2.314915, 8.351957], [8.290744, 0.809794, 8.092618], [6.173498, 4.8279, 7.482309], [8.267133, 3.334281, 7.135326], [6.192948, 0.282972, 6.640611], [8.332511, 5.944123, 6.442523], [6.096362, 2.820826, 5.744354], [8.336237, 1.126301, 5.406809]]}, "relaxed_by_dft_angstrom": {"symbols": ["Ru", "Ru", "Ru", "Ru", "Ru", "Ru", "Ru", "Ru", "Ru", "Ru", "Ru", "Ru", "Ru", "Ru", "Ru", "Ru", "Ru", "Ru", "Ru", "Ru", "Ru", "Ru", "Ru", "Ru", "Ru", "Ru", "Ru", "Ru", "Ru", "Ru", "Ru", "Ru", "Ru", "Ru", "Ru", "Ru", "Ru", "Ru", "Ru", "Ru", "Ru", "Ru", "Ru", "Ru", "Ru", "Ru", "Ru", "Ru", "Ru", "Ru", "Ru", "Ru", "Ru", "Ru", "Ru", "Ru", "Ru", "Ru", "Ru", "Ru", "Ru", "Ru", "Ru", "Ru", "Ru", "Ru", "Ru", "Ru", "Ru", "Ru", "Ti", "Ru", "Ru", "Ru", "Ru", "Ru", "Ru", "Ru", "Ru", "Ru", "Ru", "Ru", "Ru", "Ru", "Ru", "Ru", "Ru", "Ru"], "cell": [[8.5232, 0.0, 0.0], [0.0, 7.153318, 0.0], [1.70464, 0.0, 19.963102]], "positions": [[2.798849, 2.452717, 15.3974], [4.817012, 0.765675, 15.738842], [2.795231, 4.798896, 16.427478], [4.917902, 3.298665, 16.627669], [2.730828, 0.252228, 17.131356], [4.894006, 5.914471, 17.469125], [2.756626, 2.777583, 18.087588], [4.887248, 1.275963, 18.348222], [2.774889, 5.374523, 18.954692], [4.891125, 3.829843, 19.229395], [2.754189, 0.76004, 19.836081], [3.191236, 6.382956, 0.168895], [1.053222, 3.313961, 0.772684], [3.172796, 1.766234, 1.040115], [1.062811, 5.86705, 1.660015], [3.193618, 4.36429, 1.91901], [1.050243, 1.229104, 2.534033], [3.217031, 6.890644, 2.873771], [1.034714, 3.843938, 3.369068], [3.144559, 2.349213, 3.56785], [1.124328, 6.38598, 4.270662], [3.160446, 4.691598, 4.599902], [1.887976, 6.069739, 14.594273], [4.112204, 4.379965, 14.263937], [1.861298, 1.259571, 13.554017], [4.029427, 6.900199, 13.351129], [1.937402, 3.861893, 12.832782], [4.00763, 2.350047, 12.501822], [1.91448, 6.387282, 11.903943], [4.029053, 4.88634, 11.633448], [1.88898, 1.825855, 11.004741], [4.034718, 0.283333, 10.7496], [1.912649, 4.356771, 10.133271], [4.029985, 2.834156, 9.850152], [1.905097, 6.912249, 9.241907], [4.050527, 5.366406, 8.968413], [1.898415, 2.311313, 8.352021], [4.028488, 0.810206, 8.094929], [1.909137, 4.825669, 7.46987], [4.004662, 3.337586, 7.135809], [1.930961, 0.282852, 6.645985], [4.073274, 5.944382, 6.441474], [1.837096, 2.819407, 5.744437], [4.072137, 1.126383, 5.408649], [7.07773, 2.424913, 15.410285], [9.082026, 0.760482, 15.738279], [7.04569, 4.785068, 16.427029], [9.183936, 3.301598, 16.64573], [6.994661, 0.245075, 17.142863], [9.151359, 5.914798, 17.465957], [7.012982, 2.776273, 18.090888], [9.147968, 1.280638, 18.34398], [7.037116, 5.373166, 18.960419], [9.154031, 3.829138, 19.232525], [7.01656, 0.756449, 19.835887], [7.453696, 6.384131, 0.168434], [5.313978, 3.314694, 0.773287], [7.433711, 1.768058, 1.040844], [5.324113, 5.864484, 1.66094], [7.457084, 4.365303, 1.920791], [5.312933, 1.228383, 2.537468], [7.478426, 6.890879, 2.874373], [5.294248, 3.840885, 3.368655], [7.408226, 2.350525, 3.568283], [5.385348, 6.383553, 4.271063], [7.419367, 4.693907, 4.601309], [6.170888, 6.086177, 14.590991], [8.378009, 4.374493, 14.283275], [6.120961, 1.266953, 13.555603], [8.278723, 6.905763, 13.341419], [6.196526, 3.910058, 12.931515], [8.313506, 2.363938, 12.490326], [6.17546, 6.395746, 11.893369], [8.320425, 4.882471, 11.638787], [6.152014, 1.833247, 11.006464], [8.294807, 0.281993, 10.746262], [6.170354, 4.35729, 10.116022], [8.289577, 2.836672, 9.851274], [6.168592, 6.917873, 9.244061], [8.310933, 5.365696, 8.970579], [6.159133, 2.318897, 8.355363], [8.288056, 0.811831, 8.092775], [6.174124, 4.828336, 7.480394], [8.268325, 3.337167, 7.133341], [6.190752, 0.285902, 6.639131], [8.33323, 5.945412, 6.442332], [6.096142, 2.820763, 5.744744], [8.334675, 1.127092, 5.407868]]}}, {"cell": "Σ7(21-30) tilt boundary with one Ti", "site": "in place of one Ru, 0.2 Å from site 3, 11 neighbours at 2.38–3.12 Å and the next at 3.42", "energy_from_the_grain_eV": 0.027, "k_mesh": [4, 5, 2], "energy_eV": -514982.1710608298, "stress_GPa": [[-2.5464, 0.0307, -0.5329], [0.0307, -1.621, 0.1794], [-0.5329, 0.1794, -0.3968]], "total_site_moment_bohr_magnetons": 0.0, "start_made_by": "relaxation in the learned potential PET-OMat", "start_angstrom": {"symbols": ["Ru", "Ru", "Ru", "Ru", "Ru", "Ru", "Ru", "Ru", "Ru", "Ru", "Ru", "Ru", "Ru", "Ru", "Ru", "Ru", "Ru", "Ru", "Ru", "Ru", "Ru", "Ru", "Ru", "Ru", "Ru", "Ru", "Ru", "Ru", "Ru", "Ru", "Ru", "Ru", "Ru", "Ru", "Ru", "Ru", "Ru", "Ru", "Ru", "Ru", "Ru", "Ru", "Ru", "Ru", "Ru", "Ru", "Ru", "Ru", "Ru", "Ru", "Ru", "Ru", "Ru", "Ru", "Ru", "Ru", "Ru", "Ru", "Ru", "Ru", "Ru", "Ru", "Ru", "Ru", "Ru", "Ti", "Ru", "Ru", "Ru", "Ru", "Ru", "Ru", "Ru", "Ru", "Ru", "Ru", "Ru", "Ru", "Ru", "Ru", "Ru", "Ru", "Ru", "Ru", "Ru", "Ru", "Ru", "Ru"], "cell": [[8.5232, 0.0, 0.0], [0.0, 7.153318, 0.0], [1.70464, 0.0, 19.963102]], "positions": [[2.783008, 2.477588, 15.393375], [4.811918, 0.77889, 15.720698], [2.787986, 4.812132, 16.427931], [4.903972, 3.318353, 16.629225], [2.716137, 0.271266, 17.117188], [4.883329, 5.932319, 17.458973], [2.738728, 2.794812, 18.076899], [4.867371, 1.291153, 18.334278], [2.755671, 5.393063, 18.955373], [4.876473, 3.848488, 19.22106], [2.738063, 0.773821, 19.824721], [3.172243, 6.395634, 0.166153], [1.036348, 3.330778, 0.766604], [3.15236, 1.784709, 1.029437], [1.034524, 5.872846, 1.663973], [3.172512, 4.375275, 1.916627], [1.031052, 1.248908, 2.524722], [3.188605, 6.899594, 2.840712], [1.002185, 3.852336, 3.376943], [3.125627, 2.351526, 3.576668], [1.119669, 6.395441, 4.263414], [3.134648, 4.698174, 4.595772], [1.884041, 6.050538, 14.587948], [4.118046, 4.350093, 14.256188], [1.885221, 1.230686, 13.551938], [4.025935, 6.890108, 13.349868], [1.9536, 3.840324, 12.865101], [4.048288, 2.348666, 12.517671], [1.931784, 6.365432, 11.902405], [4.062684, 4.860745, 11.644893], [1.914374, 1.807606, 11.023814], [4.055097, 0.259455, 10.753612], [1.935159, 4.341035, 10.156603], [4.056134, 2.815513, 9.853996], [1.92842, 6.89683, 9.249327], [4.074339, 5.351877, 8.982618], [1.928823, 2.296577, 8.365669], [4.05812, 0.791655, 8.102415], [1.947164, 4.805012, 7.504353], [4.038339, 3.320962, 7.135287], [1.962683, 0.286017, 6.652729], [4.082959, 5.934218, 6.437523], [1.83344, 2.825952, 5.76191], [4.076752, 1.149376, 5.426304], [7.046224, 2.476496, 15.391935], [9.075716, 0.780022, 15.721328], [7.04841, 4.811548, 16.427265], [9.166507, 3.320522, 16.632563], [6.976849, 0.271023, 17.114641], [9.145105, 5.933415, 17.456053], [6.998434, 2.794098, 18.073987], [9.129557, 1.292114, 18.33177], [7.018174, 5.392965, 18.952321], [9.139315, 3.845846, 19.227794], [6.997627, 0.77589, 19.822231], [7.433217, 6.400153, 0.160057], [5.291745, 3.332971, 0.759501], [7.415498, 1.787398, 1.022884], [5.310367, 5.870554, 1.665808], [7.434381, 4.374352, 1.902854], [5.282373, 1.252198, 2.510143], [7.456741, 6.931047, 2.850765], [5.265955, 3.855147, 3.356826], [7.383266, 2.344119, 3.571995], [5.327506, 6.413068, 4.243144], [7.349629, 4.83656, 4.6544], [6.14457, 6.051191, 14.587269], [8.378365, 4.351344, 14.257431], [6.144813, 1.231456, 13.55112], [8.287716, 6.890186, 13.351753], [6.214616, 3.840859, 12.860703], [8.310601, 2.348551, 12.520953], [6.192714, 6.365241, 11.903208], [8.325994, 4.860831, 11.647394], [6.173663, 1.806105, 11.023578], [8.315477, 0.261938, 10.759025], [6.190511, 4.338512, 10.158501], [8.313876, 2.812096, 9.858128], [6.193235, 6.892215, 9.246322], [8.329725, 5.340566, 9.000115], [6.181551, 2.290339, 8.360517], [8.312267, 0.796966, 8.106115], [6.198053, 4.812714, 7.479744], [8.289323, 3.323066, 7.178849], [6.213781, 0.244988, 6.64179], [8.39234, 5.93836, 6.486567], [6.163529, 2.777838, 5.727041], [8.355752, 1.120678, 5.41633]]}, "relaxed_by_dft_angstrom": {"symbols": ["Ru", "Ru", "Ru", "Ru", "Ru", "Ru", "Ru", "Ru", "Ru", "Ru", "Ru", "Ru", "Ru", "Ru", "Ru", "Ru", "Ru", "Ru", "Ru", "Ru", "Ru", "Ru", "Ru", "Ru", "Ru", "Ru", "Ru", "Ru", "Ru", "Ru", "Ru", "Ru", "Ru", "Ru", "Ru", "Ru", "Ru", "Ru", "Ru", "Ru", "Ru", "Ru", "Ru", "Ru", "Ru", "Ru", "Ru", "Ru", "Ru", "Ru", "Ru", "Ru", "Ru", "Ru", "Ru", "Ru", "Ru", "Ru", "Ru", "Ru", "Ru", "Ru", "Ru", "Ru", "Ru", "Ti", "Ru", "Ru", "Ru", "Ru", "Ru", "Ru", "Ru", "Ru", "Ru", "Ru", "Ru", "Ru", "Ru", "Ru", "Ru", "Ru", "Ru", "Ru", "Ru", "Ru", "Ru", "Ru"], "cell": [[8.5232, 0.0, 0.0], [0.0, 7.153318, 0.0], [1.70464, 0.0, 19.963102]], "positions": [[2.779239, 2.478049, 15.396761], [4.812201, 0.779553, 15.720425], [2.79076, 4.813228, 16.429298], [4.903185, 3.318341, 16.626304], [2.717986, 0.274461, 17.118018], [4.884269, 5.934391, 17.456914], [2.73922, 2.795686, 18.079673], [4.869595, 1.294444, 18.332062], [2.758433, 5.395919, 18.955352], [4.877711, 3.852072, 19.21865], [2.740344, 0.775432, 19.823066], [3.175087, 6.398238, 0.160664], [1.036371, 3.333719, 0.766521], [3.150425, 1.789798, 1.032343], [1.037234, 5.872385, 1.660704], [3.175171, 4.37971, 1.910577], [1.026681, 1.249568, 2.529319], [3.187567, 6.907154, 2.821989], [1.01311, 3.853901, 3.376364], [3.128543, 2.355482, 3.581915], [1.13277, 6.403173, 4.261892], [3.142214, 4.705197, 4.588726], [1.884334, 6.046736, 14.587341], [4.119066, 4.347648, 14.256277], [1.887746, 1.226601, 13.553033], [4.026385, 6.885661, 13.350159], [1.951325, 3.83953, 12.867759], [4.04694, 2.348012, 12.517613], [1.930419, 6.362729, 11.901369], [4.060729, 4.858391, 11.645993], [1.909238, 1.805748, 11.026418], [4.054919, 0.259409, 10.755158], [1.93409, 4.337905, 10.157747], [4.054162, 2.811851, 9.85409], [1.928596, 6.894466, 9.248998], [4.071115, 5.347637, 8.989747], [1.928766, 2.287861, 8.369218], [4.057966, 0.782055, 8.104874], [1.948522, 4.803219, 7.513219], [4.034687, 3.317982, 7.136277], [1.96491, 0.286838, 6.648201], [4.099066, 5.918385, 6.441282], [1.823713, 2.838336, 5.763573], [4.055287, 1.143691, 5.43246], [7.044496, 2.476954, 15.39255], [9.078068, 0.78244, 15.720412], [7.048323, 4.812194, 16.427727], [9.165834, 3.320634, 16.63151], [6.979128, 0.27395, 17.111685], [9.145824, 5.936036, 17.449807], [6.999237, 2.79465, 18.074622], [9.130608, 1.294513, 18.331871], [7.02179, 5.396198, 18.949792], [9.140367, 3.849229, 19.226843], [6.997472, 0.777909, 19.821333], [7.437133, 6.40232, 0.161249], [5.29673, 3.336323, 0.759301], [7.417832, 1.793668, 1.023284], [5.307853, 5.87068, 1.65889], [7.433523, 4.380569, 1.902472], [5.292188, 1.257774, 2.507054], [7.449845, 6.922027, 2.832592], [5.265391, 3.859268, 3.359812], [7.390094, 2.345603, 3.581957], [5.31452, 6.420995, 4.243032], [7.340179, 4.840572, 4.652518], [6.146279, 6.049892, 14.585949], [8.379381, 4.350538, 14.256945], [6.143031, 1.228348, 13.550626], [8.287782, 6.888392, 13.35164], [6.214014, 3.840361, 12.862071], [8.310131, 2.346658, 12.527126], [6.191753, 6.360922, 11.903114], [8.323934, 4.860901, 11.647223], [6.171274, 1.802986, 11.024145], [8.315498, 0.259491, 10.760076], [6.188686, 4.334919, 10.158142], [8.312263, 2.805702, 9.858102], [6.191565, 6.890287, 9.248386], [8.329402, 5.338348, 8.998765], [6.17686, 2.286235, 8.35799], [8.306009, 0.791568, 8.102191], [6.191567, 4.80562, 7.495443], [8.289841, 3.321555, 7.20274], [6.212216, 0.241914, 6.6354], [8.405559, 5.930365, 6.475376], [6.159816, 2.786915, 5.722989], [8.355505, 1.126313, 5.422537]]}}, {"cell": "clean (11-22) twin boundary", "k_mesh": [5, 5, 2], "energy_eV": -471251.61963105586, "stress_GPa": [[1.8758, 0.0, -0.0], [0.0, 1.0378, 0.0626], [-0.0, 0.0626, -0.0302]], "total_site_moment_bohr_magnetons": 0.0, "start_made_by": "relaxation in the learned potential PET-OMat", "start_angstrom": {"symbols": ["Ru", "Ru", "Ru", "Ru", "Ru", "Ru", "Ru", "Ru", "Ru", "Ru", "Ru", "Ru", "Ru", "Ru", "Ru", "Ru", "Ru", "Ru", "Ru", "Ru", "Ru", "Ru", "Ru", "Ru", "Ru", "Ru", "Ru", "Ru", "Ru", "Ru", "Ru", "Ru", "Ru", "Ru", "Ru", "Ru", "Ru", "Ru", "Ru", "Ru", "Ru", "Ru", "Ru", "Ru", "Ru", "Ru", "Ru", "Ru", "Ru", "Ru", "Ru", "Ru", "Ru", "Ru", "Ru", "Ru", "Ru", "Ru", "Ru", "Ru", "Ru", "Ru", "Ru", "Ru", "Ru", "Ru", "Ru", "Ru", "Ru", "Ru", "Ru", "Ru", "Ru", "Ru", "Ru", "Ru", "Ru", "Ru", "Ru", "Ru"], "cell": [[4.682946, 5.046903, -0.0], [-4.682946, 5.046903, -0.0], [0.0, -1.429956, 23.09771]], "positions": [[1.936356, 5.600171, 18.012226], [-1.932537, 3.076719, 18.012226], [-0.398132, -0.16113, 19.093845], [0.40195, 2.362321, 19.093845], [1.94678, 4.169196, 20.263036], [-1.942961, 1.645745, 20.263036], [-0.384989, 3.447389, 21.38852], [0.388808, 0.923937, 21.38852], [-2.73082, 2.715819, 22.542495], [2.734638, 5.239271, 22.542495], [-0.389347, 8.474634, 0.574299], [0.393165, 5.951182, 0.574299], [1.956483, 2.696162, 1.728274], [-1.952665, 5.219613, 1.728274], [-0.394693, 7.021257, 2.853759], [-4.284434, 4.497806, 2.853759], [-2.739604, 6.30468, 4.02295], [2.743423, 3.781229, 4.02295], [-0.405117, 5.590282, 5.104569], [0.408935, 8.113734, 5.104569], [-0.401537, 6.307587, 16.762403], [0.405355, 3.784136, 16.762403], [1.936608, 5.595296, 15.511534], [2.750156, 3.071845, 15.511534], [-0.398147, 4.881123, 14.43096], [0.401965, 2.357672, 14.43096], [1.9464, 4.161735, 13.259635], [-1.942581, 1.638284, 13.259635], [-0.386938, 3.440941, 12.138965], [0.390757, 5.964393, 12.138965], [1.954535, 2.702609, 10.977829], [2.73223, 5.22606, 10.977829], [-0.395073, 1.981815, 9.85716], [0.398891, 4.505266, 9.85716], [1.943326, 6.30933, 8.685835], [2.743438, 3.785878, 8.685835], [-0.404865, 5.595157, 7.605261], [0.408683, 3.071705, 7.605261], [1.939936, 4.882866, 6.354392], [-1.936118, 7.406317, 6.354392], [-2.74659, 5.600171, 18.012226], [2.750408, 3.076719, 18.012226], [-0.398132, 4.885773, 19.093845], [0.40195, 7.409224, 19.093845], [-2.736166, 4.169196, 20.263036], [-1.942961, 6.692647, 20.263036], [4.297956, 3.447389, 21.38852], [0.388808, 5.97084, 21.38852], [1.952126, 2.715819, 22.542495], [-1.948308, 5.239271, 22.542495], [-0.389347, 3.427731, 0.574299], [0.393165, 0.904279, 0.574299], [1.956483, 7.743064, 1.728274], [2.730281, 5.219613, 1.728274], [-0.394693, 1.974354, 2.853759], [0.398511, 4.497806, 2.853759], [1.943341, 6.30468, 4.02295], [-1.939523, 3.781229, 4.02295], [-0.405117, 0.54338, 5.104569], [0.408935, 3.066831, 5.104569], [-0.401537, 1.260684, 16.762403], [-4.277591, 3.784136, 16.762403], [-2.746338, 5.595296, 15.511534], [-1.93279, 3.071845, 15.511534], [-0.398147, -0.16578, 14.43096], [0.401965, 7.404574, 14.43096], [-2.736546, 4.161735, 13.259635], [-1.942581, 6.685187, 13.259635], [-0.386938, 8.487844, 12.138965], [0.390757, 0.91749, 12.138965], [-2.728411, 2.702609, 10.977829], [-1.950716, 5.22606, 10.977829], [-0.395073, 7.028718, 9.85716], [-4.284054, 4.505266, 9.85716], [-2.73962, 6.30933, 8.685835], [-1.939508, 3.785878, 8.685835], [-0.404865, 0.548254, 7.605261], [0.408683, 8.118608, 7.605261], [-2.743009, 4.882866, 6.354392], [-1.936118, 2.359414, 6.354392]]}, "relaxed_by_dft_angstrom": {"symbols": ["Ru", "Ru", "Ru", "Ru", "Ru", "Ru", "Ru", "Ru", "Ru", "Ru", "Ru", "Ru", "Ru", "Ru", "Ru", "Ru", "Ru", "Ru", "Ru", "Ru", "Ru", "Ru", "Ru", "Ru", "Ru", "Ru", "Ru", "Ru", "Ru", "Ru", "Ru", "Ru", "Ru", "Ru", "Ru", "Ru", "Ru", "Ru", "Ru", "Ru", "Ru", "Ru", "Ru", "Ru", "Ru", "Ru", "Ru", "Ru", "Ru", "Ru", "Ru", "Ru", "Ru", "Ru", "Ru", "Ru", "Ru", "Ru", "Ru", "Ru", "Ru", "Ru", "Ru", "Ru", "Ru", "Ru", "Ru", "Ru", "Ru", "Ru", "Ru", "Ru", "Ru", "Ru", "Ru", "Ru", "Ru", "Ru", "Ru", "Ru"], "cell": [[4.682946, 5.046903, 0.0], [-4.682946, 5.046903, 0.0], [0.0, -1.429956, 23.09771]], "positions": [[1.939258, 5.599033, 18.01309], [-1.93544, 3.075581, 18.01309], [-0.406529, -0.155664, 19.085657], [0.410347, 2.367787, 19.085657], [1.948109, 4.169616, 20.267463], [-1.94429, 1.646165, 20.267463], [-0.388038, 3.449269, 21.385978], [0.391856, 0.925818, 21.385978], [-2.73107, 2.711311, 22.546359], [2.734889, 5.234763, 22.546359], [-0.389597, 8.479142, 0.570435], [0.393416, 5.95569, 0.570435], [1.953435, 2.694281, 1.730817], [-1.949617, 5.217732, 1.730817], [-0.393364, 7.020837, 2.849332], [-4.285763, 4.497385, 2.849332], [-2.748002, 6.299214, 4.031138], [2.75182, 3.775763, 4.031138], [-0.402215, 5.59142, 5.103704], [0.406033, 8.114872, 5.103704], [-0.407131, 6.328487, 16.761617], [0.41095, 3.805036, 16.761617], [1.941139, 5.592477, 15.512982], [2.745625, 3.069026, 15.512982], [-0.407214, 4.881771, 14.439165], [0.411032, 2.35832, 14.439165], [1.949992, 4.158378, 13.253565], [-1.946174, 1.634926, 13.253565], [-0.389799, 3.446224, 12.144681], [0.393618, 5.969675, 12.144681], [1.951674, 2.697327, 10.972114], [2.735091, 5.220778, 10.972114], [-0.391481, 1.985172, 9.86323], [0.395299, 4.508624, 9.86323], [1.934259, 6.308682, 8.67763], [2.752505, 3.78523, 8.67763], [-0.400334, 5.597976, 7.603812], [0.404152, 3.074524, 7.603812], [1.934342, 4.861966, 6.355178], [-1.930523, 7.385417, 6.355178], [-2.743688, 5.599033, 18.01309], [2.747506, 3.075581, 18.01309], [-0.406529, 4.891239, 19.085657], [0.410347, 7.41469, 19.085657], [-2.734837, 4.169616, 20.267463], [-1.94429, 6.693068, 20.267463], [4.294908, 3.449269, 21.385978], [0.391856, 5.972721, 21.385978], [1.951876, 2.711311, 22.546359], [-1.948057, 5.234763, 22.546359], [-0.389597, 3.432239, 0.570435], [0.393416, 0.908787, 0.570435], [1.953435, 7.741184, 1.730817], [2.733329, 5.217732, 1.730817], [-0.393364, 1.973934, 2.849332], [0.397183, 4.497385, 2.849332], [1.934944, 6.299214, 4.031138], [-1.931126, 3.775763, 4.031138], [-0.402215, 0.544517, 5.103704], [0.406033, 3.067969, 5.103704], [-0.407131, 1.281584, 16.761617], [-4.271996, 3.805036, 16.761617], [-2.741807, 5.592477, 15.512982], [-1.937321, 3.069026, 15.512982], [-0.407214, -0.165132, 14.439165], [0.411032, 7.405223, 14.439165], [-2.732954, 4.158378, 13.253565], [-1.946174, 6.681829, 13.253565], [-0.389799, 8.493127, 12.144681], [0.393618, 0.922772, 12.144681], [-2.731272, 2.697327, 10.972114], [-1.947855, 5.220778, 10.972114], [-0.391481, 7.032075, 9.86323], [-4.287647, 4.508624, 9.86323], [-2.748687, 6.308682, 8.67763], [-1.930441, 3.78523, 8.67763], [-0.400334, 0.551073, 7.603812], [0.404152, 8.121427, 7.603812], [-2.748604, 4.861966, 6.355178], [-1.930523, 2.338514, 6.355178]]}}, {"cell": "(11-22) twin boundary with one Ti", "site": "in place of one Ru, 0.1 Å from site 3, with like sites only 2.65 Å apart, 12 neighbours at 2.63–2.78 Å and the next at 3.74", "energy_from_the_grain_eV": -0.202, "k_mesh": [5, 5, 2], "energy_eV": -467866.6719059915, "stress_GPa": [[1.2963, -0.1091, 0.0092], [-0.1091, 0.208, 0.0813], [0.0092, 0.0813, -0.3209]], "total_site_moment_bohr_magnetons": 0.0, "start_made_by": "relaxation in the learned potential PET-OMat", "start_angstrom": {"symbols": ["Ru", "Ru", "Ru", "Ru", "Ru", "Ru", "Ru", "Ru", "Ru", "Ru", "Ru", "Ru", "Ru", "Ru", "Ru", "Ru", "Ru", "Ru", "Ru", "Ru", "Ru", "Ru", "Ru", "Ru", "Ru", "Ru", "Ru", "Ru", "Ru", "Ru", "Ru", "Ru", "Ru", "Ru", "Ru", "Ru", "Ru", "Ru", "Ru", "Ru", "Ru", "Ru", "Ru", "Ru", "Ru", "Ru", "Ru", "Ru", "Ru", "Ru", "Ru", "Ru", "Ru", "Ru", "Ru", "Ru", "Ru", "Ru", "Ru", "Ru", "Ru", "Ti", "Ru", "Ru", "Ru", "Ru", "Ru", "Ru", "Ru", "Ru", "Ru", "Ru", "Ru", "Ru", "Ru", "Ru", "Ru", "Ru", "Ru", "Ru"], "cell": [[4.682946, 5.046903, 0.0], [-4.682946, 5.046903, 0.0], [0.0, -1.429956, 23.09771]], "positions": [[1.948737, 5.605683, 18.020978], [-1.920248, 3.08642, 18.0297], [-0.406572, -0.155008, 19.091824], [0.416438, 2.356519, 19.094323], [1.951119, 4.176991, 20.278297], [-1.938914, 1.655707, 20.278342], [-0.384711, 3.45199, 21.398372], [0.397538, 0.931548, 21.402354], [-2.728811, 2.715324, 22.555599], [2.740754, 5.239393, 22.555234], [-0.387155, 8.483637, 0.580458], [0.397149, 5.96141, 0.575971], [1.956285, 2.698325, 1.738706], [-1.945963, 5.222181, 1.737518], [-0.389727, 7.024317, 2.85542], [-4.282483, 4.500977, 2.855983], [-2.744664, 6.302744, 4.036436], [2.755174, 3.779537, 4.036919], [-0.397983, 5.594814, 5.108719], [0.40883, 8.118017, 5.108775], [-0.417013, 6.304954, 16.766715], [0.423724, 3.807443, 16.766201], [1.950845, 5.596526, 15.5148], [2.72102, 3.069516, 15.521257], [-0.401248, 4.884395, 14.43468], [0.416017, 2.343951, 14.439379], [1.952452, 4.162671, 13.252351], [-1.941599, 1.640705, 13.251965], [-0.386808, 3.446209, 12.141928], [0.394894, 5.967906, 12.14127], [1.954386, 2.699006, 10.976206], [2.740484, 5.222754, 10.973211], [-0.387878, 1.98767, 9.863187], [0.398407, 4.511366, 9.867364], [1.93766, 6.311351, 8.68132], [2.755019, 3.787329, 8.680346], [-0.396745, 5.599471, 7.608007], [0.407863, 3.07603, 7.605609], [1.937734, 4.864392, 6.359082], [-1.927225, 7.386899, 6.359348], [-2.736973, 5.606747, 18.023271], [2.725762, 3.080082, 18.014299], [-0.399915, 4.896556, 19.100181], [0.420688, 7.407188, 19.110856], [-2.73007, 4.173331, 20.264753], [-1.944802, 6.702736, 20.277499], [4.297533, 3.453983, 21.399845], [0.39337, 5.974242, 21.399395], [1.955215, 2.715189, 22.551611], [-1.945839, 5.237606, 22.553223], [-0.385704, 3.437104, 0.579994], [0.39666, 0.912247, 0.578692], [1.957068, 7.746159, 1.737254], [2.735457, 5.221993, 1.737735], [-0.39047, 1.977488, 2.85615], [0.400716, 4.500216, 2.856739], [1.937957, 6.302726, 4.03697], [-1.927974, 3.779612, 4.037055], [-0.398125, 0.547801, 5.108453], [0.408616, 3.071001, 5.108611], [-0.404797, 1.312895, 16.766983], [-4.227708, 3.737173, 16.765592], [-2.73582, 5.597391, 15.512795], [-1.924067, 3.076479, 15.50637], [-0.407019, -0.167986, 14.444884], [0.420445, 7.394354, 14.423745], [-2.728719, 4.159072, 13.265885], [-1.947585, 6.687793, 13.252405], [-0.387636, 8.495331, 12.140596], [0.398719, 0.92542, 12.138684], [-2.72966, 2.699068, 10.972784], [-1.945994, 5.220612, 10.975259], [-0.389219, 7.034171, 9.862787], [-4.284906, 4.50898, 9.865046], [-2.746135, 6.310599, 8.679697], [-1.926807, 3.787271, 8.680824], [-0.39717, 0.552737, 7.607181], [0.40755, 8.123256, 7.606344], [-2.744947, 4.864397, 6.359575], [-1.927567, 2.340054, 6.35938]]}, "relaxed_by_dft_angstrom": {"symbols": ["Ru", "Ru", "Ru", "Ru", "Ru", "Ru", "Ru", "Ru", "Ru", "Ru", "Ru", "Ru", "Ru", "Ru", "Ru", "Ru", "Ru", "Ru", "Ru", "Ru", "Ru", "Ru", "Ru", "Ru", "Ru", "Ru", "Ru", "Ru", "Ru", "Ru", "Ru", "Ru", "Ru", "Ru", "Ru", "Ru", "Ru", "Ru", "Ru", "Ru", "Ru", "Ru", "Ru", "Ru", "Ru", "Ru", "Ru", "Ru", "Ru", "Ru", "Ru", "Ru", "Ru", "Ru", "Ru", "Ru", "Ru", "Ru", "Ru", "Ru", "Ru", "Ti", "Ru", "Ru", "Ru", "Ru", "Ru", "Ru", "Ru", "Ru", "Ru", "Ru", "Ru", "Ru", "Ru", "Ru", "Ru", "Ru", "Ru", "Ru"], "cell": [[4.682946, 5.046903, 0.0], [-4.682946, 5.046903, 0.0], [0.0, -1.429956, 23.09771]], "positions": [[1.950736, 5.607576, 18.01325], [-1.920856, 3.082893, 18.028576], [-0.400023, -0.158515, 19.085063], [0.417223, 2.345965, 19.086919], [1.952275, 4.174575, 20.27342], [-1.943991, 1.653586, 20.27583], [-0.385708, 3.446057, 21.394904], [0.399478, 0.927657, 21.400099], [-2.728062, 2.717697, 22.554637], [2.737909, 5.238046, 22.553097], [-0.387648, 8.480639, 0.579662], [0.397625, 5.960545, 0.57625], [1.955601, 2.698285, 1.737491], [-1.947098, 5.223199, 1.736113], [-0.38946, 7.025265, 2.855421], [-4.28373, 4.501442, 2.855109], [-2.745577, 6.300293, 4.034785], [2.754088, 3.778256, 4.036558], [-0.399665, 5.593775, 5.110877], [0.408399, 8.118246, 5.109128], [-0.415863, 6.302902, 16.766968], [0.41079, 3.818592, 16.765742], [1.95367, 5.602151, 15.522679], [2.724163, 3.084591, 15.521838], [-0.39693, 4.884349, 14.436677], [0.418767, 2.338036, 14.446771], [1.954565, 4.163624, 13.256304], [-1.944467, 1.642239, 13.254433], [-0.387471, 3.441538, 12.145712], [0.395516, 5.961813, 12.147975], [1.954946, 2.698187, 10.98091], [2.738327, 5.22441, 10.974973], [-0.388486, 1.989262, 9.863359], [0.399076, 4.513747, 9.869042], [1.936799, 6.309773, 8.683305], [2.756319, 3.788801, 8.681891], [-0.397722, 5.599325, 7.60885], [0.407029, 3.075607, 7.606631], [1.937583, 4.864758, 6.360007], [-1.928695, 7.388353, 6.359863], [-2.729474, 5.608213, 18.026814], [2.724184, 3.089824, 18.013233], [-0.397029, 4.893711, 19.098268], [0.416277, 7.404749, 19.111327], [-2.730453, 4.164708, 20.262637], [-1.945957, 6.699433, 20.273188], [4.298021, 3.452311, 21.398121], [0.393785, 5.966773, 21.392259], [1.954614, 2.711943, 22.547751], [-1.947578, 5.239567, 22.55148], [-0.386508, 3.436251, 0.580373], [0.39676, 0.908032, 0.57848], [1.955739, 7.744543, 1.735106], [2.736069, 5.222091, 1.737538], [-0.390662, 1.977311, 2.855118], [0.399168, 4.498626, 2.857209], [1.936506, 6.302552, 4.036853], [-1.927355, 3.779664, 4.037666], [-0.399759, 0.547533, 5.108961], [0.408771, 3.069751, 5.108812], [-0.390176, 1.324936, 16.7657], [-4.247693, 3.748826, 16.76652], [-2.72748, 5.603893, 15.507906], [-1.922799, 3.077178, 15.506857], [-0.39881, -0.166675, 14.451007], [0.417839, 7.395617, 14.423159], [-2.728529, 4.153671, 13.268067], [-1.946056, 6.688659, 13.256777], [-0.385946, 8.495274, 12.141415], [0.400595, 0.923975, 12.139384], [-2.728386, 2.704438, 10.973215], [-1.94652, 5.226312, 10.977015], [-0.388495, 7.033337, 9.86455], [-4.284873, 4.508443, 9.865138], [-2.746661, 6.311345, 8.680498], [-1.928811, 3.788231, 8.682326], [-0.397533, 0.552669, 7.60624], [0.406755, 8.122421, 7.607544], [-2.745219, 4.864512, 6.360581], [-1.928844, 2.341961, 6.357344]]}}, {"cell": "(11-22) twin boundary with one Ti", "site": "in place of one Ru, 0.1 Å from site 1, with like sites only 2.50 Å apart, 11 neighbours at 2.48–2.78 Å and the next at 3.58", "energy_from_the_grain_eV": -0.047, "k_mesh": [5, 5, 2], "energy_eV": -467866.51626167994, "stress_GPa": [[1.3846, -0.0486, -0.1436], [-0.0486, 0.393, 0.1399], [-0.1436, 0.1399, -0.4185]], "total_site_moment_bohr_magnetons": 0.0, "start_made_by": "relaxation in the learned potential PET-OMat", "start_angstrom": {"symbols": ["Ru", "Ru", "Ru", "Ru", "Ru", "Ru", "Ru", "Ru", "Ru", "Ru", "Ru", "Ru", "Ru", "Ru", "Ru", "Ru", "Ru", "Ru", "Ru", "Ru", "Ru", "Ru", "Ru", "Ru", "Ru", "Ru", "Ru", "Ru", "Ru", "Ru", "Ru", "Ru", "Ru", "Ru", "Ru", "Ru", "Ru", "Ru", "Ru", "Ru", "Ru", "Ru", "Ru", "Ru", "Ru", "Ru", "Ru", "Ru", "Ru", "Ru", "Ru", "Ru", "Ru", "Ru", "Ru", "Ru", "Ru", "Ru", "Ru", "Ru", "Ru", "Ru", "Ru", "Ru", "Ru", "Ru", "Ru", "Ru", "Ru", "Ru", "Ru", "Ru", "Ru", "Ru", "Ru", "Ru", "Ti", "Ru", "Ru", "Ru"], "cell": [[4.682946, 5.046903, 0.0], [-4.682946, 5.046903, 0.0], [0.0, -1.429956, 23.09771]], "positions": [[1.942008, 5.601284, 18.018935], [-1.931365, 3.078154, 18.018212], [-0.403569, -0.152682, 19.091439], [0.413249, 2.36993, 19.090088], [1.949951, 4.171815, 20.271928], [-1.942263, 1.649013, 20.271572], [-0.387549, 3.452584, 21.389391], [0.392312, 0.928677, 21.390462], [-2.729703, 2.713404, 22.54886], [2.735174, 5.236545, 22.549618], [-0.391244, 8.481101, 0.571605], [0.392408, 5.957366, 0.574405], [1.951709, 2.697731, 1.733589], [-1.951195, 5.221191, 1.734067], [-0.393898, 7.023842, 2.854645], [-4.28331, 4.493141, 2.842168], [-2.752856, 6.298463, 4.036821], [2.742786, 3.773759, 4.030844], [-0.404807, 5.599811, 5.105067], [0.399916, 8.13178, 5.117849], [-0.402313, 6.330886, 16.76944], [0.415584, 3.806128, 16.766849], [1.947411, 5.592856, 15.51961], [2.752357, 3.07, 15.520536], [-0.400756, 4.882115, 14.443462], [0.418059, 2.359258, 14.449656], [1.958815, 4.160858, 13.260394], [-1.93692, 1.635388, 13.261997], [-0.377945, 3.449759, 12.154808], [0.40244, 5.97171, 12.153441], [1.96398, 2.693313, 10.981544], [2.746829, 5.224085, 10.96871], [-0.395882, 2.002159, 9.894046], [0.405575, 4.513408, 9.877591], [1.947281, 6.313472, 8.699524], [2.756692, 3.781253, 8.681511], [-0.401699, 5.594099, 7.611617], [0.404323, 3.085342, 7.610844], [1.916736, 4.856151, 6.324903], [-1.931636, 7.39178, 6.372212], [-2.740674, 5.601561, 18.018918], [2.751636, 3.078573, 18.018765], [-0.403633, 4.894046, 19.09135], [0.413019, 7.416693, 19.090055], [-2.73332, 4.172, 20.271894], [-1.942717, 6.695569, 20.271802], [4.295705, 3.451343, 21.389397], [0.393172, 5.975034, 21.389692], [1.951688, 2.713929, 22.549986], [-1.947824, 5.237289, 22.549261], [-0.389448, 3.433126, 0.576118], [0.393698, 0.910349, 0.570574], [1.948825, 7.745172, 1.730736], [2.73063, 5.220739, 1.733017], [-0.392757, 1.978543, 2.843939], [0.395674, 4.498521, 2.855246], [1.928747, 6.302099, 4.039181], [-1.93362, 3.775901, 4.017727], [-0.411016, 0.539544, 5.091491], [0.389298, 3.059557, 5.117037], [-0.402427, 1.28318, 16.768888], [-4.266778, 3.80633, 16.768104], [-2.7341, 5.59358, 15.519437], [-1.931002, 3.069485, 15.518807], [-0.399961, -0.163554, 14.446451], [0.417807, 7.404829, 14.449174], [-2.727509, 4.15922, 13.2626], [-1.938095, 6.683315, 13.257057], [-0.385438, 8.493357, 12.160596], [0.402751, 0.922831, 12.157951], [-2.723129, 2.693948, 10.981184], [-1.936689, 5.218423, 10.984892], [-0.383023, 7.045566, 9.865818], [-4.280986, 4.506017, 9.87424], [-2.70982, 6.307643, 8.693512], [-1.926413, 3.785387, 8.678524], [-0.35629, 0.561136, 7.574432], [0.434923, 8.099045, 7.617015], [-2.736753, 4.871094, 6.354885], [-1.933936, 2.342795, 6.349561]]}, "relaxed_by_dft_angstrom": {"symbols": ["Ru", "Ru", "Ru", "Ru", "Ru", "Ru", "Ru", "Ru", "Ru", "Ru", "Ru", "Ru", "Ru", "Ru", "Ru", "Ru", "Ru", "Ru", "Ru", "Ru", "Ru", "Ru", "Ru", "Ru", "Ru", "Ru", "Ru", "Ru", "Ru", "Ru", "Ru", "Ru", "Ru", "Ru", "Ru", "Ru", "Ru", "Ru", "Ru", "Ru", "Ru", "Ru", "Ru", "Ru", "Ru", "Ru", "Ru", "Ru", "Ru", "Ru", "Ru", "Ru", "Ru", "Ru", "Ru", "Ru", "Ru", "Ru", "Ru", "Ru", "Ru", "Ru", "Ru", "Ru", "Ru", "Ru", "Ru", "Ru", "Ru", "Ru", "Ru", "Ru", "Ru", "Ru", "Ru", "Ru", "Ti", "Ru", "Ru", "Ru"], "cell": [[4.682946, 5.046903, 0.0], [-4.682946, 5.046903, 0.0], [0.0, -1.429956, 23.09771]], "positions": [[1.942239, 5.600594, 18.017038], [-1.932894, 3.077397, 18.019041], [-0.404377, -0.153139, 19.091533], [0.414344, 2.370426, 19.090558], [1.951219, 4.171325, 20.272578], [-1.944635, 1.648638, 20.271551], [-0.387392, 3.452916, 21.387186], [0.391673, 0.928173, 21.390531], [-2.730176, 2.715062, 22.550203], [2.734435, 5.236765, 22.55007], [-0.390407, 8.48163, 0.569094], [0.391424, 5.959373, 0.575309], [1.94974, 2.699061, 1.732744], [-1.950271, 5.223272, 1.733838], [-0.394598, 7.027389, 2.852127], [-4.282301, 4.49726, 2.842672], [-2.748951, 6.303721, 4.038908], [2.739232, 3.772344, 4.025559], [-0.402683, 5.595693, 5.102646], [0.397965, 8.129346, 5.124101], [-0.401653, 6.330454, 16.77041], [0.413254, 3.805153, 16.767896], [1.948131, 5.590537, 15.520934], [2.753432, 3.068465, 15.520085], [-0.401576, 4.879443, 14.444167], [0.417663, 2.360586, 14.449839], [1.957969, 4.156776, 13.261872], [-1.936359, 1.632368, 13.263322], [-0.375985, 3.452129, 12.147919], [0.401374, 5.971036, 12.153441], [1.964993, 2.692652, 10.986519], [2.748399, 5.231757, 10.968005], [-0.394907, 1.995938, 9.891054], [0.412178, 4.512228, 9.876805], [1.953487, 6.30968, 8.701583], [2.757739, 3.771217, 8.690427], [-0.397036, 5.586796, 7.601447], [0.407656, 3.091255, 7.60974], [1.93493, 4.862097, 6.332035], [-1.919956, 7.39076, 6.378153], [-2.740233, 5.600854, 18.016988], [2.750403, 3.078137, 18.018245], [-0.404967, 4.892261, 19.092189], [0.412603, 7.415598, 19.09048], [-2.733731, 4.171723, 20.272361], [-1.944716, 6.694908, 20.271452], [4.295515, 3.451466, 21.38906], [0.394152, 5.974477, 21.389551], [1.950341, 2.713238, 22.550265], [-1.947779, 5.236838, 22.548254], [-0.388419, 3.431479, 0.574947], [0.392308, 0.910713, 0.572079], [1.94581, 7.750582, 1.731919], [2.732361, 5.221712, 1.736059], [-0.39207, 1.980836, 2.844204], [0.396477, 4.502869, 2.854636], [1.926397, 6.304643, 4.044565], [-1.93648, 3.774993, 4.016052], [-0.419478, 0.537836, 5.079526], [0.387226, 3.067217, 5.125778], [-0.402369, 1.28216, 16.769173], [-4.267545, 3.804624, 16.770219], [-2.73571, 5.592919, 15.519061], [-1.930365, 3.069834, 15.517864], [-0.400807, -0.160055, 14.447571], [0.417354, 7.405208, 14.453155], [-2.726332, 4.158197, 13.263479], [-1.938618, 6.684482, 13.25436], [-0.385053, 8.487937, 12.161628], [0.400801, 0.915994, 12.159826], [-2.7207, 2.690826, 10.979424], [-1.939905, 5.219444, 10.985931], [-0.386884, 7.046974, 9.860163], [-4.28783, 4.508807, 9.869489], [-2.705531, 6.310301, 8.699259], [-1.92279, 3.791122, 8.670203], [-0.363963, 0.549594, 7.563565], [0.43905, 8.08715, 7.627568], [-2.746891, 4.880276, 6.349359], [-1.942049, 2.357399, 6.350732]]}}, {"cell": "(11-22) twin boundary with one Ti", "site": "in place of one Ru, 0.0 Å from site 2, with like sites only 2.65 Å apart, 12 neighbours at 2.62–2.75 Å and the next at 3.74", "energy_from_the_grain_eV": -0.034, "k_mesh": [5, 5, 2], "energy_eV": -467866.50287058845, "stress_GPa": [[1.3759, 0.0529, -0.0557], [0.0529, 0.3851, 0.1262], [-0.0557, 0.1262, -0.5306]], "total_site_moment_bohr_magnetons": 0.0, "start_made_by": "relaxation in the learned potential PET-OMat", "start_angstrom": {"symbols": ["Ru", "Ru", "Ru", "Ru", "Ru", "Ru", "Ru", "Ru", "Ru", "Ru", "Ru", "Ru", "Ru", "Ru", "Ru", "Ru", "Ru", "Ru", "Ru", "Ru", "Ru", "Ru", "Ru", "Ru", "Ru", "Ru", "Ru", "Ru", "Ru", "Ru", "Ru", "Ru", "Ru", "Ru", "Ru", "Ru", "Ru", "Ru", "Ru", "Ru", "Ru", "Ru", "Ru", "Ru", "Ru", "Ru", "Ru", "Ru", "Ru", "Ru", "Ru", "Ru", "Ru", "Ru", "Ru", "Ru", "Ru", "Ru", "Ru", "Ru", "Ru", "Ru", "Ru", "Ru", "Ti", "Ru", "Ru", "Ru", "Ru", "Ru", "Ru", "Ru", "Ru", "Ru", "Ru", "Ru", "Ru", "Ru", "Ru", "Ru"], "cell": [[4.682946, 5.046903, 0.0], [-4.682946, 5.046903, 0.0], [0.0, -1.429956, 23.09771]], "positions": [[1.951829, 5.604486, 18.017141], [-1.925658, 3.089315, 18.025806], [-0.401928, -0.149236, 19.101514], [0.414965, 2.37595, 19.100464], [1.952642, 4.175918, 20.27552], [-1.938398, 1.656059, 20.275012], [-0.382721, 3.456223, 21.396277], [0.396681, 0.931356, 21.396318], [-2.725734, 2.717748, 22.55327], [2.739766, 5.240922, 22.553529], [-0.384238, 8.484326, 0.577486], [0.398457, 5.960551, 0.578451], [1.957879, 2.699673, 1.736909], [-1.945144, 5.223064, 1.736757], [-0.389133, 7.026018, 2.854288], [-4.281265, 4.502214, 2.8537], [-2.74406, 6.303522, 4.035482], [2.755941, 3.780235, 4.035243], [-0.396853, 5.596299, 5.106331], [0.410072, 8.119099, 5.106476], [-0.409537, 6.334778, 16.760008], [0.40907, 3.80653, 16.775102], [1.930503, 5.598067, 15.533328], [2.737778, 3.053445, 15.518512], [-0.408345, 4.880919, 14.439439], [0.416972, 2.37135, 14.434617], [1.948986, 4.149031, 13.238603], [-1.954453, 1.63912, 13.247882], [-0.389577, 3.431456, 12.150848], [0.392988, 5.964091, 12.139915], [1.9567, 2.70175, 10.969314], [2.73955, 5.217404, 10.980761], [-0.392887, 1.985293, 9.853805], [0.398434, 4.505558, 9.863375], [1.938712, 6.307474, 8.678496], [2.757244, 3.784785, 8.677473], [-0.396932, 5.596307, 7.607261], [0.408511, 3.07437, 7.60313], [1.937917, 4.864185, 6.357563], [-1.92665, 7.386448, 6.358767], [-2.748227, 5.608133, 18.021303], [2.762739, 3.087115, 18.01759], [-0.400984, 4.895315, 19.102134], [0.414891, 7.416252, 19.098647], [-2.73082, 4.177434, 20.27624], [-1.938597, 6.699612, 20.274792], [4.29917, 3.454279, 21.398018], [0.397487, 5.979325, 21.394393], [1.956661, 2.717629, 22.553659], [-1.943185, 5.241449, 22.553591], [-0.385051, 3.437514, 0.578141], [0.398405, 0.914274, 0.577641], [1.957952, 7.746404, 1.73708], [2.73799, 5.222817, 1.736898], [-0.38884, 1.978847, 2.854221], [0.401464, 4.502502, 2.853914], [1.939161, 6.303545, 4.03525], [-1.926627, 3.78037, 4.035576], [-0.397023, 0.548599, 5.105531], [0.409233, 3.072307, 5.106586], [-0.408781, 1.288697, 16.79962], [-4.254455, 3.787823, 16.798084], [-2.722049, 5.574186, 15.520353], [-1.936842, 3.061155, 15.505158], [-0.402855, -0.177926, 14.467499], [0.406815, 7.387732, 14.449461], [-2.715869, 4.163735, 13.252536], [-1.94777, 6.679665, 13.262957], [-0.398215, 8.48076, 12.128194], [0.397428, 0.928329, 12.131216], [-2.727893, 2.69905, 10.966589], [-1.943647, 5.219829, 10.967946], [-0.386794, 7.028961, 9.859854], [-4.283672, 4.507259, 9.859645], [-2.747159, 6.308387, 8.676194], [-1.927319, 3.784049, 8.68207], [-0.396438, 0.549305, 7.604238], [0.408604, 8.120627, 7.601856], [-2.743585, 4.863713, 6.35783], [-1.9265, 2.338982, 6.356882]]}, "relaxed_by_dft_angstrom": {"symbols": ["Ru", "Ru", "Ru", "Ru", "Ru", "Ru", "Ru", "Ru", "Ru", "Ru", "Ru", "Ru", "Ru", "Ru", "Ru", "Ru", "Ru", "Ru", "Ru", "Ru", "Ru", "Ru", "Ru", "Ru", "Ru", "Ru", "Ru", "Ru", "Ru", "Ru", "Ru", "Ru", "Ru", "Ru", "Ru", "Ru", "Ru", "Ru", "Ru", "Ru", "Ru", "Ru", "Ru", "Ru", "Ru", "Ru", "Ru", "Ru", "Ru", "Ru", "Ru", "Ru", "Ru", "Ru", "Ru", "Ru", "Ru", "Ru", "Ru", "Ru", "Ru", "Ru", "Ru", "Ru", "Ti", "Ru", "Ru", "Ru", "Ru", "Ru", "Ru", "Ru", "Ru", "Ru", "Ru", "Ru", "Ru", "Ru", "Ru", "Ru"], "cell": [[4.682946, 5.046903, 0.0], [-4.682946, 5.046903, 0.0], [0.0, -1.429956, 23.09771]], "positions": [[1.961107, 5.600951, 18.020369], [-1.924693, 3.084901, 18.027279], [-0.398769, -0.154277, 19.098805], [0.415027, 2.371275, 19.090882], [1.954096, 4.167442, 20.273824], [-1.938666, 1.648029, 20.278753], [-0.380917, 3.454651, 21.394323], [0.400187, 0.927094, 21.393625], [-2.724858, 2.714436, 22.552187], [2.740232, 5.239328, 22.553615], [-0.383431, 8.482776, 0.575492], [0.399063, 5.95873, 0.577687], [1.958167, 2.698705, 1.736628], [-1.944014, 5.221526, 1.736396], [-0.387228, 7.026006, 2.854797], [-4.281478, 4.502242, 2.852748], [-2.743977, 6.303191, 4.035868], [2.757034, 3.779107, 4.032565], [-0.39635, 5.5967, 5.107045], [0.410144, 8.119956, 5.10705], [-0.4069, 6.341501, 16.760456], [0.411949, 3.810523, 16.770968], [1.924141, 5.611314, 15.538511], [2.738392, 3.054583, 15.514563], [-0.415837, 4.873937, 14.441434], [0.413282, 2.366389, 14.431528], [1.954195, 4.154883, 13.241828], [-1.949013, 1.645725, 13.24966], [-0.388973, 3.424351, 12.155043], [0.394262, 5.965078, 12.142455], [1.957399, 2.712071, 10.973496], [2.738121, 5.216892, 10.985869], [-0.397362, 1.990928, 9.852309], [0.396084, 4.508355, 9.864371], [1.936115, 6.312438, 8.678305], [2.756076, 3.790326, 8.674915], [-0.402492, 5.597865, 7.610425], [0.40823, 3.077293, 7.602153], [1.938095, 4.865814, 6.355314], [-1.927445, 7.38809, 6.359879], [-2.743924, 5.599687, 18.016535], [2.761323, 3.079894, 18.019171], [-0.39819, 4.891761, 19.106216], [0.417088, 7.413611, 19.095497], [-2.72755, 4.1724, 20.278737], [-1.937961, 6.692399, 20.273298], [4.30014, 3.451938, 21.396708], [0.400844, 5.975686, 21.39285], [1.957874, 2.71511, 22.552969], [-1.942626, 5.239514, 22.55448], [-0.383996, 3.435143, 0.577367], [0.399359, 0.9126, 0.576789], [1.958265, 7.745598, 1.73715], [2.738332, 5.221076, 1.737573], [-0.387538, 1.978423, 2.852858], [0.401343, 4.502581, 2.853758], [1.939161, 6.302835, 4.035926], [-1.925672, 3.779797, 4.034923], [-0.398929, 0.547426, 5.104311], [0.408341, 3.07198, 5.106665], [-0.399851, 1.292815, 16.790746], [-4.266032, 3.789481, 16.790902], [-2.71893, 5.581349, 15.524596], [-1.94066, 3.067795, 15.518073], [-0.39619, -0.16655, 14.458667], [0.404186, 7.380781, 14.451061], [-2.725629, 4.168167, 13.260322], [-1.949581, 6.67779, 13.262298], [-0.397888, 8.486706, 12.132669], [0.392859, 0.93028, 12.128844], [-2.728351, 2.705332, 10.963363], [-1.948175, 5.224679, 10.973185], [-0.387963, 7.023584, 9.863874], [-4.287173, 4.513205, 9.85818], [-2.746464, 6.308238, 8.673521], [-1.927569, 3.77943, 8.687205], [-0.39702, 0.54867, 7.602478], [0.404064, 8.123119, 7.600082], [-2.743683, 4.866261, 6.358996], [-1.92774, 2.34243, 6.357296]]}}, {"cell": "clean Σ7(0001) twist boundary", "k_mesh": [5, 5, 1], "energy_eV": -494812.4085025816, "stress_GPa": [[0.6578, 0.0154, 0.0758], [0.0154, 0.58, 0.4806], [0.0758, 0.4806, -0.583]], "total_site_moment_bohr_magnetons": 0.0, "start_made_by": "relaxation in the learned potential PET-OMat", "start_angstrom": {"symbols": ["Ru", "Ru", "Ru", "Ru", "Ru", "Ru", "Ru", "Ru", "Ru", "Ru", "Ru", "Ru", "Ru", "Ru", "Ru", "Ru", "Ru", "Ru", "Ru", "Ru", "Ru", "Ru", "Ru", "Ru", "Ru", "Ru", "Ru", "Ru", "Ru", "Ru", "Ru", "Ru", "Ru", "Ru", "Ru", "Ru", "Ru", "Ru", "Ru", "Ru", "Ru", "Ru", "Ru", "Ru", "Ru", "Ru", "Ru", "Ru", "Ru", "Ru", "Ru", "Ru", "Ru", "Ru", "Ru", "Ru", "Ru", "Ru", "Ru", "Ru", "Ru", "Ru", "Ru", "Ru", "Ru", "Ru", "Ru", "Ru", "Ru", "Ru", "Ru", "Ru", "Ru", "Ru", "Ru", "Ru", "Ru", "Ru", "Ru", "Ru", "Ru", "Ru", "Ru", "Ru"], "cell": [[6.75925, 2.341473, 0.0], [1.35185, 7.024419, 0.0], [0.225308, 2.809767, 25.827049]], "positions": [[0.902868, 3.211576, 22.634739], [6.273424, 4.771866, 20.570507], [2.272997, 5.568204, 22.641307], [0.995891, 4.755861, 20.528429], [3.634771, 7.895809, 22.659712], [2.262351, 7.191777, 20.583], [4.953037, 10.230827, 22.644286], [3.587868, 9.466134, 20.482817], [4.951775, 5.563034, 22.679891], [3.578474, 4.743721, 20.551294], [6.321469, 7.865378, 22.657082], [4.992962, 7.099325, 20.512741], [7.659033, 10.244788, 22.645814], [6.302421, 9.418321, 20.603267], [0.686711, 0.401295, 1.081702], [7.665914, 11.79725, 24.779835], [2.037118, 2.747386, 1.080806], [0.915997, 4.772589, 24.774962], [3.38613, 5.085299, 1.077103], [2.259016, 7.119687, 24.779676], [4.741876, 7.427949, 1.081066], [3.609691, 9.457248, 24.762253], [4.742724, 2.742212, 1.099537], [3.611227, 4.769961, 24.778631], [6.094287, 5.078427, 1.082655], [4.96678, 7.113478, 24.78574], [7.437415, 7.425723, 1.085965], [6.316775, 9.451075, 24.780367], [2.073836, 7.429092, 5.292091], [7.447708, 8.988986, 3.225661], [2.058842, 2.777042, 5.256673], [0.695641, 1.953935, 3.215358], [3.355308, 5.101786, 5.345286], [2.030174, 4.332796, 3.208727], [4.771797, 7.448068, 5.310386], [3.399852, 6.637977, 3.18046], [4.764372, 2.740607, 5.386003], [3.401707, 1.964692, 3.215275], [6.095573, 5.000514, 5.281654], [4.718445, 4.304192, 3.206577], [7.356886, 7.44464, 5.325313], [6.078654, 6.628881, 3.219114], [1.527866, 5.028132, 16.110754], [6.664718, 7.181141, 18.223745], [4.035603, 4.066397, 16.116173], [2.498455, 3.848061, 18.25843], [7.931295, 10.066205, 16.132493], [6.378504, 9.893301, 18.171444], [3.668701, 6.715937, 16.137154], [2.118374, 6.446765, 18.192878], [6.184978, 5.710265, 16.138042], [4.672639, 5.524188, 18.300774], [3.288831, 9.412189, 16.096887], [0.430285, 2.116533, 18.216664], [5.777623, 8.407314, 16.131516], [4.251338, 8.155354, 18.227038], [1.547048, 5.052375, 11.862162], [6.749485, 7.171768, 13.999498], [4.0543, 4.053639, 11.860983], [2.508498, 3.827598, 13.985798], [7.913766, 10.072383, 11.869683], [6.371462, 9.851587, 13.999765], [3.662779, 6.722991, 11.852136], [2.12053, 6.497933, 13.99763], [6.176185, 5.726581, 11.863688], [4.634583, 5.501326, 14.008517], [1.924368, 2.37216, 11.861516], [0.383234, 2.151433, 13.992624], [5.788143, 8.395804, 11.874574], [4.242523, 8.169536, 14.001038], [1.635983, 5.043784, 7.643166], [6.769664, 7.19568, 9.746989], [4.04586, 4.058929, 7.639888], [2.518893, 3.815795, 9.731402], [7.87046, 10.105978, 7.635613], [5.010824, 2.811502, 9.765272], [3.630803, 6.701983, 7.554616], [2.112703, 6.516207, 9.725546], [6.170389, 5.782035, 7.66414], [4.627182, 5.50647, 9.725727], [1.912656, 2.330351, 7.690208], [0.361871, 2.15711, 9.729363], [5.796156, 8.373907, 7.608014], [4.259148, 8.157594, 9.742872]]}, "relaxed_by_dft_angstrom": {"symbols": ["Ru", "Ru", "Ru", "Ru", "Ru", "Ru", "Ru", "Ru", "Ru", "Ru", "Ru", "Ru", "Ru", "Ru", "Ru", "Ru", "Ru", "Ru", "Ru", "Ru", "Ru", "Ru", "Ru", "Ru", "Ru", "Ru", "Ru", "Ru", "Ru", "Ru", "Ru", "Ru", "Ru", "Ru", "Ru", "Ru", "Ru", "Ru", "Ru", "Ru", "Ru", "Ru", "Ru", "Ru", "Ru", "Ru", "Ru", "Ru", "Ru", "Ru", "Ru", "Ru", "Ru", "Ru", "Ru", "Ru", "Ru", "Ru", "Ru", "Ru", "Ru", "Ru", "Ru", "Ru", "Ru", "Ru", "Ru", "Ru", "Ru", "Ru", "Ru", "Ru", "Ru", "Ru", "Ru", "Ru", "Ru", "Ru", "Ru", "Ru", "Ru", "Ru", "Ru", "Ru"], "cell": [[6.75925, 2.341473, 0.0], [1.35185, 7.024419, 0.0], [0.225308, 2.809767, 25.827049]], "positions": [[0.908792, 3.205476, 22.630252], [6.289533, 4.764894, 20.567296], [2.272858, 5.557547, 22.635755], [0.986373, 4.737231, 20.539075], [3.629604, 7.889319, 22.662644], [2.272736, 7.161603, 20.574546], [4.957556, 10.221301, 22.638516], [3.597254, 9.46409, 20.501941], [4.958827, 5.553173, 22.67764], [3.583399, 4.739599, 20.54551], [6.322589, 7.866634, 22.65319], [4.987436, 7.086538, 20.51908], [7.662405, 10.235023, 22.640287], [6.300674, 9.409823, 20.586335], [0.688528, 0.401273, 1.095444], [7.66629, 11.79822, 24.766783], [2.039298, 2.750667, 1.087625], [0.918363, 4.769259, 24.771678], [3.388663, 5.08893, 1.098839], [2.262864, 7.117142, 24.771539], [4.740085, 7.43395, 1.097937], [3.609862, 9.453592, 24.751876], [4.745325, 2.746498, 1.110454], [3.615456, 4.765013, 24.762643], [6.093595, 5.081548, 1.091955], [4.967098, 7.110065, 24.763826], [7.437149, 7.429977, 1.088748], [6.317033, 9.448626, 24.774463], [2.062757, 7.436791, 5.297872], [7.445714, 8.995305, 3.231039], [2.064392, 2.788939, 5.275507], [0.695929, 1.963811, 3.220875], [3.366294, 5.114991, 5.339251], [2.032436, 4.332841, 3.21257], [4.76922, 7.453279, 5.315918], [3.395908, 6.647746, 3.182224], [4.759841, 2.743291, 5.36512], [3.399234, 1.97564, 3.221279], [6.088373, 5.031912, 5.288662], [4.727035, 4.310366, 3.203161], [7.369325, 7.462649, 5.316503], [6.082201, 6.64078, 3.224191], [1.530126, 5.043136, 16.115482], [6.673588, 7.184978, 18.225622], [4.039669, 4.070057, 16.118487], [2.489797, 3.851593, 18.252466], [7.925754, 10.073951, 16.134712], [6.375124, 9.906801, 18.189666], [3.66809, 6.725406, 16.140739], [2.125283, 6.468551, 18.201953], [6.18271, 5.722132, 16.143165], [4.661313, 5.544233, 18.273199], [3.285354, 9.416169, 16.100107], [0.416734, 2.141605, 18.21412], [5.780229, 8.416187, 16.133762], [4.257736, 8.169572, 18.232619], [1.549224, 5.049625, 11.85374], [6.744457, 7.173854, 14.006943], [4.054473, 4.050647, 11.844917], [2.507241, 3.82872, 14.003605], [7.910844, 10.067573, 11.860994], [6.368734, 9.854477, 14.011397], [3.661501, 6.720672, 11.840802], [2.120823, 6.497823, 14.005657], [6.172593, 5.725614, 11.855891], [4.633011, 5.502563, 14.019895], [1.923936, 2.368489, 11.849815], [0.383732, 2.155296, 13.99988], [5.786143, 8.393932, 11.855855], [4.23963, 8.171379, 14.016644], [1.622238, 5.03875, 7.640122], [6.764555, 7.179211, 9.741753], [4.036976, 4.044691, 7.632622], [2.513121, 3.805672, 9.728886], [7.878681, 10.081303, 7.640669], [5.010843, 2.807336, 9.762901], [3.637635, 6.68282, 7.584277], [2.112224, 6.502581, 9.719521], [6.159208, 5.759993, 7.656279], [4.624528, 5.495915, 9.721134], [1.912095, 2.314523, 7.671173], [0.364678, 2.149043, 9.725783], [5.803502, 8.370088, 7.613211], [4.252063, 8.153317, 9.739669]]}}, {"cell": "Σ7(0001) twist boundary with one Ti", "site": "in place of one Ru, 0.1 Å from site 6, 13 neighbours at 2.46–3.26 Å and the next at 3.74", "energy_from_the_grain_eV": -0.343, "k_mesh": [5, 5, 1], "energy_eV": -491427.6022268607, "stress_GPa": [[0.0669, -0.0124, 0.5011], [-0.0124, 0.2758, 0.1319], [0.5011, 0.1319, -0.9127]], "total_site_moment_bohr_magnetons": 0.0, "start_made_by": "relaxation in the learned potential PET-OMat", "start_angstrom": {"symbols": ["Ru", "Ti", "Ru", "Ru", "Ru", "Ru", "Ru", "Ru", "Ru", "Ru", "Ru", "Ru", "Ru", "Ru", "Ru", "Ru", "Ru", "Ru", "Ru", "Ru", "Ru", "Ru", "Ru", "Ru", "Ru", "Ru", "Ru", "Ru", "Ru", "Ru", "Ru", "Ru", "Ru", "Ru", "Ru", "Ru", "Ru", "Ru", "Ru", "Ru", "Ru", "Ru", "Ru", "Ru", "Ru", "Ru", "Ru", "Ru", "Ru", "Ru", "Ru", "Ru", "Ru", "Ru", "Ru", "Ru", "Ru", "Ru", "Ru", "Ru", "Ru", "Ru", "Ru", "Ru", "Ru", "Ru", "Ru", "Ru", "Ru", "Ru", "Ru", "Ru", "Ru", "Ru", "Ru", "Ru", "Ru", "Ru", "Ru", "Ru", "Ru", "Ru", "Ru", "Ru"], "cell": [[6.75925, 2.341473, 0.0], [1.35185, 7.024419, 0.0], [0.225308, 2.809767, 25.827049]], "positions": [[0.988435, 3.192615, 22.662105], [6.301914, 4.802836, 20.48516], [2.345082, 5.540899, 22.649808], [1.048034, 4.745467, 20.540615], [3.688992, 7.881042, 22.678434], [2.350179, 7.128728, 20.578808], [5.044541, 10.206082, 22.633623], [3.672354, 9.457726, 20.516865], [5.037372, 5.532216, 22.682985], [3.618033, 4.718609, 20.538885], [6.39355, 7.837276, 22.6717], [5.046047, 7.103638, 20.526115], [7.741304, 10.207208, 22.667148], [6.364768, 9.376037, 20.588591], [0.760633, 0.381279, 1.10507], [7.740828, 11.778723, 24.762635], [2.116776, 2.732054, 1.102328], [0.992589, 4.754232, 24.790435], [3.462105, 5.071329, 1.11037], [2.343127, 7.096415, 24.792946], [4.817402, 7.415631, 1.104412], [3.69271, 9.435405, 24.77143], [4.820892, 2.727878, 1.120254], [3.689818, 4.743737, 24.777478], [6.169197, 5.059567, 1.102593], [5.038423, 7.093222, 24.778936], [7.512419, 7.412745, 1.096635], [6.388384, 9.426637, 24.791018], [2.120686, 7.423251, 5.313087], [7.516589, 8.980879, 3.236343], [2.158321, 2.772362, 5.288467], [0.776255, 1.944678, 3.230487], [3.439529, 5.100946, 5.332441], [2.106133, 4.313158, 3.22885], [4.835716, 7.415957, 5.331771], [3.468066, 6.635279, 3.189853], [4.828178, 2.739004, 5.387968], [3.47652, 1.949931, 3.228003], [6.174274, 5.006369, 5.302721], [4.805195, 4.292197, 3.220553], [7.448213, 7.444371, 5.30093], [6.153347, 6.620114, 3.228496], [1.463817, 5.060581, 16.1119], [6.62624, 7.18876, 18.250836], [3.969273, 4.088, 16.116462], [2.429257, 3.869458, 18.26497], [7.84253, 10.090522, 16.131617], [6.295869, 9.938564, 18.208792], [3.594603, 6.748325, 16.136957], [2.037431, 6.501515, 18.195508], [6.116767, 5.745966, 16.148135], [4.576419, 5.587772, 18.230155], [3.224513, 9.437909, 16.092357], [0.384229, 2.146205, 18.201949], [5.718435, 8.433184, 16.146257], [4.195731, 8.174321, 18.250214], [1.480496, 5.066256, 11.857851], [6.675819, 7.192378, 14.011285], [3.986313, 4.066154, 11.85126], [2.439286, 3.846615, 14.00581], [7.844299, 10.084423, 11.866252], [6.299329, 9.871226, 14.013634], [3.59557, 6.738554, 11.843743], [2.051199, 6.51571, 14.007199], [6.104743, 5.744758, 11.85972], [4.565883, 5.521533, 14.018946], [1.855472, 2.385765, 11.854206], [0.314774, 2.173468, 14.004084], [5.718833, 8.410655, 11.856195], [4.175235, 8.188325, 14.022216], [1.556947, 5.060312, 7.657507], [6.69885, 7.194282, 9.736705], [3.970578, 4.040331, 7.645625], [2.445448, 3.818583, 9.734979], [7.826527, 10.094181, 7.634235], [4.950881, 2.827154, 9.7709], [3.58968, 6.706095, 7.582698], [2.049193, 6.522822, 9.729617], [6.073262, 5.790124, 7.653094], [4.554993, 5.507585, 9.72835], [1.831814, 2.327916, 7.67432], [0.291347, 2.165738, 9.73346], [5.735521, 8.389319, 7.634682], [4.180815, 8.172235, 9.740001]]}, "relaxed_by_dft_angstrom": {"symbols": ["Ru", "Ti", "Ru", "Ru", "Ru", "Ru", "Ru", "Ru", "Ru", "Ru", "Ru", "Ru", "Ru", "Ru", "Ru", "Ru", "Ru", "Ru", "Ru", "Ru", "Ru", "Ru", "Ru", "Ru", "Ru", "Ru", "Ru", "Ru", "Ru", "Ru", "Ru", "Ru", "Ru", "Ru", "Ru", "Ru", "Ru", "Ru", "Ru", "Ru", "Ru", "Ru", "Ru", "Ru", "Ru", "Ru", "Ru", "Ru", "Ru", "Ru", "Ru", "Ru", "Ru", "Ru", "Ru", "Ru", "Ru", "Ru", "Ru", "Ru", "Ru", "Ru", "Ru", "Ru", "Ru", "Ru", "Ru", "Ru", "Ru", "Ru", "Ru", "Ru", "Ru", "Ru", "Ru", "Ru", "Ru", "Ru", "Ru", "Ru", "Ru", "Ru", "Ru", "Ru"], "cell": [[6.75925, 2.341473, 0.0], [1.35185, 7.024419, 0.0], [0.225308, 2.809767, 25.827049]], "positions": [[0.971308, 3.198783, 22.663565], [6.281732, 4.822889, 20.475375], [2.33302, 5.555591, 22.659216], [1.038501, 4.756055, 20.549916], [3.67847, 7.887563, 22.670097], [2.315802, 7.150964, 20.579416], [5.023867, 10.218951, 22.641309], [3.658225, 9.462905, 20.499809], [5.02621, 5.540636, 22.684492], [3.594907, 4.739058, 20.547804], [6.38156, 7.849489, 22.672679], [5.031923, 7.116824, 20.525138], [7.727009, 10.22231, 22.66899], [6.333663, 9.392099, 20.592694], [0.758661, 0.383952, 1.108378], [7.734514, 11.783438, 24.759369], [2.113899, 2.732935, 1.103822], [0.984345, 4.761145, 24.78844], [3.462737, 5.072973, 1.103078], [2.338553, 7.105558, 24.80148], [4.816145, 7.416001, 1.098291], [3.685023, 9.439758, 24.771463], [4.816893, 2.731154, 1.121224], [3.681903, 4.748336, 24.782908], [6.166891, 5.05933, 1.095594], [5.030117, 7.100025, 24.781144], [7.50882, 7.411374, 1.101053], [6.382959, 9.434107, 24.790655], [2.130163, 7.41896, 5.316731], [7.519878, 8.977538, 3.228998], [2.162424, 2.765343, 5.284939], [0.778391, 1.942766, 3.23226], [3.444035, 5.094748, 5.335906], [2.109835, 4.311464, 3.23339], [4.837957, 7.41399, 5.326853], [3.47307, 6.631039, 3.189897], [4.837484, 2.739354, 5.386615], [3.477421, 1.947441, 3.228392], [6.178849, 4.995844, 5.30128], [4.806519, 4.290638, 3.22454], [7.44934, 7.438977, 5.312948], [6.156329, 6.61471, 3.230373], [1.473664, 5.047061, 16.112134], [6.640371, 7.172315, 18.244575], [3.983256, 4.073859, 16.122236], [2.453169, 3.864113, 18.260693], [7.860068, 10.081818, 16.129504], [6.325686, 9.922459, 18.21597], [3.613645, 6.739075, 16.129269], [2.070265, 6.48193, 18.193077], [6.130644, 5.730884, 16.151098], [4.586431, 5.563425, 18.248696], [3.233602, 9.427688, 16.090134], [0.410832, 2.121861, 18.213093], [5.730164, 8.422818, 16.143803], [4.211179, 8.163011, 18.242747], [1.48193, 5.066908, 11.858176], [6.684425, 7.185958, 14.00823], [3.988261, 4.065224, 11.852531], [2.447804, 3.840938, 14.002605], [7.845969, 10.083777, 11.86578], [6.306661, 9.864696, 14.014123], [3.598532, 6.737713, 11.844717], [2.057856, 6.508711, 14.006183], [6.105492, 5.743383, 11.861556], [4.575014, 5.51416, 14.022165], [1.855163, 2.38476, 11.851989], [0.322966, 2.16831, 14.001927], [5.719002, 8.409737, 11.855584], [4.184029, 8.181778, 14.016231], [1.55141, 5.065334, 7.655862], [6.696998, 7.197528, 9.73493], [3.96967, 4.048095, 7.643034], [2.441926, 3.822101, 9.734459], [7.814052, 10.103883, 7.631677], [4.946845, 2.829516, 9.770706], [3.584544, 6.716329, 7.586332], [2.046512, 6.525794, 9.729086], [6.070968, 5.797376, 7.653471], [4.553137, 5.510558, 9.725317], [1.825521, 2.331656, 7.670187], [0.289215, 2.169066, 9.730951], [5.727473, 8.39318, 7.63006], [4.177444, 8.175506, 9.736618]]}}, {"cell": "Σ7(0001) twist boundary with one Ti", "site": "in place of one Ru, 0.2 Å from site 2, 12 neighbours at 2.43–3.17 Å and the next at 3.42", "energy_from_the_grain_eV": -0.332, "k_mesh": [5, 5, 1], "energy_eV": -491427.5910690832, "stress_GPa": [[0.284, 0.0043, 0.467], [0.0043, 0.1406, 0.7644], [0.467, 0.7644, -0.9406]], "total_site_moment_bohr_magnetons": 0.0, "start_made_by": "relaxation in the learned potential PET-OMat", "start_angstrom": {"symbols": ["Ru", "Ru", "Ru", "Ru", "Ru", "Ru", "Ru", "Ru", "Ru", "Ru", "Ru", "Ru", "Ru", "Ru", "Ru", "Ru", "Ru", "Ru", "Ru", "Ru", "Ru", "Ru", "Ru", "Ru", "Ru", "Ru", "Ru", "Ru", "Ru", "Ru", "Ru", "Ru", "Ru", "Ru", "Ru", "Ru", "Ru", "Ru", "Ru", "Ru", "Ru", "Ru", "Ru", "Ru", "Ru", "Ru", "Ru", "Ru", "Ru", "Ru", "Ru", "Ru", "Ru", "Ru", "Ru", "Ru", "Ru", "Ru", "Ru", "Ru", "Ru", "Ru", "Ru", "Ru", "Ru", "Ru", "Ru", "Ru", "Ru", "Ru", "Ru", "Ru", "Ru", "Ru", "Ru", "Ru", "Ru", "Ru", "Ru", "Ru", "Ti", "Ru", "Ru", "Ru"], "cell": [[6.75925, 2.341473, 0.0], [1.35185, 7.024419, 0.0], [0.225308, 2.809767, 25.827049]], "positions": [[0.940491, 3.328448, 22.635219], [6.332778, 4.903598, 20.56174], [2.294883, 5.682274, 22.649533], [0.992132, 4.8671, 20.533581], [3.65324, 7.9993, 22.668237], [2.298378, 7.284916, 20.555188], [4.98033, 10.342422, 22.646408], [3.630112, 9.552974, 20.53607], [4.97926, 5.66582, 22.67352], [3.588688, 4.84733, 20.550355], [6.352327, 7.991544, 22.650592], [5.033001, 7.182357, 20.536615], [7.700566, 10.361199, 22.645524], [6.339302, 9.547176, 20.601738], [0.713633, 0.529446, 1.094334], [7.69217, 11.923248, 24.765645], [2.06345, 2.875008, 1.093626], [0.942684, 4.893344, 24.77299], [3.417333, 5.214525, 1.101531], [2.288936, 7.240067, 24.775727], [4.763314, 7.558972, 1.102963], [3.636973, 9.573837, 24.758235], [4.770168, 2.870288, 1.111156], [3.63998, 4.887582, 24.768371], [6.117924, 5.207955, 1.094316], [4.995297, 7.231321, 24.766245], [7.46019, 7.55854, 1.09014], [6.342951, 9.57352, 24.77908], [2.101295, 7.57323, 5.311573], [7.474805, 9.132128, 3.225853], [2.090649, 2.963722, 5.299362], [0.724869, 2.094117, 3.222178], [3.403098, 5.219139, 5.329066], [2.056477, 4.459431, 3.192941], [4.760511, 7.572749, 5.337414], [3.414801, 6.77266, 3.185127], [4.776682, 2.837725, 5.366769], [3.417027, 2.099906, 3.225997], [6.111862, 5.187214, 5.279584], [4.753943, 4.429709, 3.206644], [7.389644, 7.603518, 5.293302], [6.101217, 6.777805, 3.230893], [1.505434, 4.933978, 16.123598], [6.65956, 7.058153, 18.228713], [4.022798, 3.957121, 16.136209], [2.486536, 3.767523, 18.249993], [7.901904, 9.952735, 16.142319], [6.339376, 9.760868, 18.187962], [3.641358, 6.613494, 16.152678], [2.100466, 6.361063, 18.235669], [6.164973, 5.60091, 16.142034], [4.637966, 5.443428, 18.259215], [3.257381, 9.305327, 16.119539], [0.396564, 2.006972, 18.233872], [5.753234, 8.285541, 16.139896], [4.210099, 8.075906, 18.253847], [1.525336, 4.932476, 11.867123], [6.724552, 7.050607, 14.012451], [4.035343, 3.928845, 11.870119], [2.484371, 3.70817, 14.017727], [7.885968, 9.937162, 11.873745], [6.34239, 9.731876, 14.019905], [3.636423, 6.597143, 11.86291], [2.099106, 6.38055, 14.017375], [6.151002, 5.60404, 11.875077], [4.610234, 5.383896, 14.031078], [1.901324, 2.2459, 11.846917], [0.363747, 2.03299, 14.008682], [5.772227, 8.270381, 11.869084], [4.214645, 8.056446, 14.029755], [1.583768, 4.893687, 7.6217], [6.756702, 7.042187, 9.742176], [4.007975, 3.942673, 7.620534], [2.492994, 3.680801, 9.761247], [7.863612, 9.906509, 7.649347], [4.970391, 2.68965, 9.770988], [3.650465, 6.549775, 7.614318], [2.099422, 6.379868, 9.714117], [6.112852, 5.62595, 7.689318], [4.596922, 5.36785, 9.745175], [1.89847, 2.122001, 7.571164], [0.351081, 2.014769, 9.742901], [5.848083, 8.273595, 7.617849], [4.236716, 8.041322, 9.768304]]}, "relaxed_by_dft_angstrom": {"symbols": ["Ru", "Ru", "Ru", "Ru", "Ru", "Ru", "Ru", "Ru", "Ru", "Ru", "Ru", "Ru", "Ru", "Ru", "Ru", "Ru", "Ru", "Ru", "Ru", "Ru", "Ru", "Ru", "Ru", "Ru", "Ru", "Ru", "Ru", "Ru", "Ru", "Ru", "Ru", "Ru", "Ru", "Ru", "Ru", "Ru", "Ru", "Ru", "Ru", "Ru", "Ru", "Ru", "Ru", "Ru", "Ru", "Ru", "Ru", "Ru", "Ru", "Ru", "Ru", "Ru", "Ru", "Ru", "Ru", "Ru", "Ru", "Ru", "Ru", "Ru", "Ru", "Ru", "Ru", "Ru", "Ru", "Ru", "Ru", "Ru", "Ru", "Ru", "Ru", "Ru", "Ru", "Ru", "Ru", "Ru", "Ru", "Ru", "Ru", "Ru", "Ti", "Ru", "Ru", "Ru"], "cell": [[6.75925, 2.341473, 0.0], [1.35185, 7.024419, 0.0], [0.225308, 2.809767, 25.827049]], "positions": [[0.939636, 3.311688, 22.635789], [6.327084, 4.877288, 20.573537], [2.297249, 5.665111, 22.647907], [0.997723, 4.840549, 20.538952], [3.65728, 7.988263, 22.668567], [2.299102, 7.265917, 20.565462], [4.985642, 10.325836, 22.648777], [3.615473, 9.54224, 20.515667], [4.982699, 5.654941, 22.674368], [3.591748, 4.837015, 20.554606], [6.351182, 7.975098, 22.653859], [5.023623, 7.169169, 20.532561], [7.697217, 10.342524, 22.648679], [6.337951, 9.5245, 20.597775], [0.724961, 0.51926, 1.098764], [7.696431, 11.908533, 24.770796], [2.075594, 2.863574, 1.096245], [0.949992, 4.879635, 24.773965], [3.427567, 5.203664, 1.102938], [2.29554, 7.223759, 24.773422], [4.774993, 7.545296, 1.100021], [3.641918, 9.560361, 24.759512], [4.780034, 2.858345, 1.110919], [3.643848, 4.875339, 24.767067], [6.132798, 5.19392, 1.091619], [4.999241, 7.218368, 24.772891], [7.473999, 7.546205, 1.088907], [6.348875, 9.559172, 24.784483], [2.123167, 7.549308, 5.311006], [7.492529, 9.119537, 3.220288], [2.14474, 2.950481, 5.296576], [0.742398, 2.08256, 3.228355], [3.414871, 5.217169, 5.329006], [2.065325, 4.445502, 3.198139], [4.784548, 7.564368, 5.336227], [3.434492, 6.764476, 3.185212], [4.79664, 2.84197, 5.365038], [3.437468, 2.0818, 3.22399], [6.143106, 5.163192, 5.294806], [4.769921, 4.419943, 3.211581], [7.409069, 7.59222, 5.308314], [6.121402, 6.759552, 3.230992], [1.504102, 4.943546, 16.12201], [6.665067, 7.077311, 18.227154], [4.02061, 3.967435, 16.13353], [2.483835, 3.782059, 18.259311], [7.900057, 9.967748, 16.141156], [6.344755, 9.78602, 18.1929], [3.641769, 6.626007, 16.153716], [2.104097, 6.374774, 18.216226], [6.162432, 5.61507, 16.147197], [4.636534, 5.454056, 18.266537], [3.25971, 9.31636, 16.104514], [0.403994, 2.033005, 18.233269], [5.753296, 8.305434, 16.14226], [4.214785, 8.079085, 18.251368], [1.512614, 4.943176, 11.863861], [6.72229, 7.065452, 14.009784], [4.026482, 3.936806, 11.873112], [2.479485, 3.723261, 14.012951], [7.877641, 9.951333, 11.872149], [6.33935, 9.743182, 14.011076], [3.625806, 6.611418, 11.863462], [2.093551, 6.393733, 14.007883], [6.14134, 5.619109, 11.878478], [4.606326, 5.397657, 14.029542], [1.889401, 2.259421, 11.841463], [0.356392, 2.045937, 14.010948], [5.760524, 8.284063, 11.872681], [4.21106, 8.067854, 14.027353], [1.563537, 4.921221, 7.633597], [6.735167, 7.059872, 9.739973], [3.981444, 3.935227, 7.618079], [2.47704, 3.692673, 9.761287], [7.839558, 9.925019, 7.635646], [4.960486, 2.70324, 9.765408], [3.619084, 6.564685, 7.597696], [2.0854, 6.398441, 9.719078], [6.088077, 5.646506, 7.684903], [4.579826, 5.378433, 9.75417], [1.848956, 2.135278, 7.566479], [0.332988, 2.034138, 9.743174], [5.813355, 8.28248, 7.624529], [4.219842, 8.056125, 9.764519]]}}, {"cell": "Σ7(0001) twist boundary with one Ti", "site": "in place of one Ru, 0.1 Å from site 9, 12 neighbours at 2.45–3.14 Å and the next at 3.41", "energy_from_the_grain_eV": -0.33, "k_mesh": [5, 5, 1], "energy_eV": -491427.5885861469, "stress_GPa": [[0.1838, 0.0148, -0.0549], [0.0148, 0.2331, 0.6424], [-0.0549, 0.6424, -0.9744]], "total_site_moment_bohr_magnetons": 0.0, "start_made_by": "relaxation in the learned potential PET-OMat", "start_angstrom": {"symbols": ["Ru", "Ru", "Ru", "Ti", "Ru", "Ru", "Ru", "Ru", "Ru", "Ru", "Ru", "Ru", "Ru", "Ru", "Ru", "Ru", "Ru", "Ru", "Ru", "Ru", "Ru", "Ru", "Ru", "Ru", "Ru", "Ru", "Ru", "Ru", "Ru", "Ru", "Ru", "Ru", "Ru", "Ru", "Ru", "Ru", "Ru", "Ru", "Ru", "Ru", "Ru", "Ru", "Ru", "Ru", "Ru", "Ru", "Ru", "Ru", "Ru", "Ru", "Ru", "Ru", "Ru", "Ru", "Ru", "Ru", "Ru", "Ru", "Ru", "Ru", "Ru", "Ru", "Ru", "Ru", "Ru", "Ru", "Ru", "Ru", "Ru", "Ru", "Ru", "Ru", "Ru", "Ru", "Ru", "Ru", "Ru", "Ru", "Ru", "Ru", "Ru", "Ru", "Ru", "Ru"], "cell": [[6.75925, 2.341473, 0.0], [1.35185, 7.024419, 0.0], [0.225308, 2.809767, 25.827049]], "positions": [[0.804938, 3.185834, 22.667018], [6.172879, 4.733497, 20.555273], [2.173451, 5.546484, 22.650355], [0.912513, 4.737626, 20.499108], [3.527305, 7.880171, 22.667713], [2.172675, 7.190243, 20.570508], [4.845223, 10.228707, 22.647392], [3.52556, 9.432731, 20.497897], [4.877163, 5.547759, 22.688786], [3.522438, 4.74437, 20.540361], [6.213785, 7.864927, 22.679889], [4.890519, 7.085789, 20.528146], [7.554216, 10.2137, 22.64601], [6.180112, 9.403745, 20.589708], [0.590679, 0.393221, 1.106286], [7.564663, 11.783154, 24.783441], [1.936334, 2.739175, 1.097183], [0.819835, 4.760732, 24.771712], [3.289151, 5.079909, 1.110184], [2.161409, 7.109873, 24.786347], [4.640845, 7.427893, 1.111179], [3.517475, 9.442685, 24.773543], [4.6498, 2.736648, 1.115893], [3.521919, 4.757154, 24.781942], [5.995774, 5.072728, 1.09997], [4.862615, 7.098788, 24.780778], [7.339112, 7.417478, 1.102536], [6.214017, 9.445974, 24.790747], [1.972665, 7.41052, 5.29772], [7.350132, 8.978571, 3.242816], [1.93683, 2.777327, 5.28171], [0.586012, 1.953486, 3.232487], [3.277968, 5.108383, 5.353093], [1.937349, 4.321385, 3.215779], [4.688128, 7.469275, 5.323908], [3.30452, 6.636013, 3.197361], [4.657387, 2.717931, 5.334859], [3.296821, 1.97436, 3.233433], [5.974561, 5.032863, 5.305278], [4.630028, 4.302179, 3.200528], [7.284635, 7.442348, 5.357337], [5.990014, 6.63198, 3.238316], [1.636859, 5.055705, 16.126656], [6.753913, 7.200502, 18.205053], [4.149644, 4.076749, 16.122374], [2.595514, 3.846089, 18.222719], [8.039851, 10.087636, 16.144371], [6.497429, 9.927702, 18.199413], [3.77613, 6.7416, 16.135507], [2.25456, 6.452435, 18.217718], [6.282531, 5.724392, 16.132315], [4.738911, 5.534001, 18.288597], [3.376012, 9.419549, 16.093889], [0.503679, 2.172645, 18.250009], [5.887332, 8.437152, 16.125497], [4.361864, 8.208381, 18.218802], [1.652083, 5.059978, 11.858275], [6.849756, 7.184267, 14.010193], [4.157676, 4.06166, 11.84351], [2.610646, 3.838892, 14.008067], [8.011829, 10.07832, 11.863194], [6.474853, 9.864538, 14.014779], [3.762116, 6.729231, 11.847913], [2.224431, 6.507374, 14.008454], [6.274939, 5.733955, 11.859054], [4.733224, 5.511226, 14.023183], [2.028532, 2.379361, 11.853185], [0.484385, 2.16536, 14.000501], [5.888836, 8.405438, 11.861186], [4.342722, 8.183606, 14.013983], [1.704288, 5.049505, 7.63999], [6.861998, 7.187947, 9.759501], [4.145981, 4.071861, 7.609297], [2.616332, 3.823327, 9.731542], [7.969548, 10.101514, 7.664946], [5.104687, 2.815548, 9.759468], [3.723236, 6.672261, 7.615913], [2.208395, 6.508619, 9.722425], [6.287981, 5.754667, 7.663977], [4.730902, 5.508087, 9.721521], [2.035729, 2.335511, 7.6805], [0.476988, 2.162161, 9.731599], [5.89582, 8.37603, 7.609424], [4.355519, 8.158939, 9.749074]]}, "relaxed_by_dft_angstrom": {"symbols": ["Ru", "Ru", "Ru", "Ti", "Ru", "Ru", "Ru", "Ru", "Ru", "Ru", "Ru", "Ru", "Ru", "Ru", "Ru", "Ru", "Ru", "Ru", "Ru", "Ru", "Ru", "Ru", "Ru", "Ru", "Ru", "Ru", "Ru", "Ru", "Ru", "Ru", "Ru", "Ru", "Ru", "Ru", "Ru", "Ru", "Ru", "Ru", "Ru", "Ru", "Ru", "Ru", "Ru", "Ru", "Ru", "Ru", "Ru", "Ru", "Ru", "Ru", "Ru", "Ru", "Ru", "Ru", "Ru", "Ru", "Ru", "Ru", "Ru", "Ru", "Ru", "Ru", "Ru", "Ru", "Ru", "Ru", "Ru", "Ru", "Ru", "Ru", "Ru", "Ru", "Ru", "Ru", "Ru", "Ru", "Ru", "Ru", "Ru", "Ru", "Ru", "Ru", "Ru", "Ru"], "cell": [[6.75925, 2.341473, 0.0], [1.35185, 7.024419, 0.0], [0.225308, 2.809767, 25.827049]], "positions": [[0.811595, 3.189826, 22.665637], [6.172044, 4.727096, 20.560987], [2.175857, 5.542076, 22.6465], [0.934808, 4.718716, 20.475947], [3.537742, 7.876375, 22.675517], [2.186058, 7.18588, 20.57905], [4.853711, 10.222584, 22.64568], [3.527762, 9.410617, 20.503098], [4.876167, 5.542272, 22.686868], [3.541921, 4.728396, 20.535445], [6.226036, 7.855797, 22.67728], [4.900986, 7.081632, 20.521244], [7.564559, 10.212035, 22.64721], [6.200718, 9.406266, 20.585676], [0.593289, 0.392125, 1.10465], [7.570754, 11.78102, 24.782521], [1.941275, 2.742613, 1.094482], [0.826161, 4.758838, 24.763735], [3.291419, 5.081198, 1.108317], [2.164354, 7.110142, 24.787362], [4.645222, 7.427892, 1.096988], [3.523962, 9.442042, 24.775266], [4.653802, 2.736026, 1.111714], [3.52692, 4.754122, 24.78291], [5.996636, 5.076298, 1.098268], [4.867994, 7.093289, 24.785736], [7.342086, 7.418662, 1.0988], [6.221636, 9.443877, 24.785252], [1.971318, 7.420955, 5.298798], [7.352885, 8.982068, 3.242785], [1.941559, 2.786087, 5.282979], [0.59474, 1.956609, 3.219406], [3.281957, 5.112664, 5.3512], [1.940192, 4.32521, 3.214762], [4.688146, 7.46618, 5.32364], [3.307128, 6.639804, 3.199279], [4.661594, 2.726996, 5.352475], [3.301553, 1.974492, 3.233002], [5.98879, 5.040501, 5.294766], [4.629797, 4.305021, 3.203886], [7.28405, 7.451975, 5.340731], [5.989246, 6.639211, 3.236059], [1.624225, 5.058749, 16.133127], [6.728789, 7.208734, 18.223689], [4.136848, 4.08172, 16.122448], [2.589394, 3.850202, 18.232237], [8.028465, 10.091361, 16.150073], [6.480452, 9.934719, 18.196282], [3.768068, 6.743935, 16.1368], [2.237512, 6.471976, 18.215703], [6.277765, 5.728275, 16.135548], [4.728928, 5.532233, 18.283504], [3.369354, 9.423584, 16.095768], [0.503032, 2.172846, 18.248639], [5.882802, 8.438595, 16.124327], [4.346456, 8.210946, 18.226752], [1.64736, 5.058887, 11.860523], [6.84433, 7.185112, 14.014327], [4.153211, 4.061956, 11.849368], [2.603482, 3.841269, 14.010237], [8.008912, 10.077986, 11.868139], [6.469667, 9.868401, 14.012663], [3.759179, 6.728263, 11.849646], [2.217928, 6.509247, 14.007838], [6.272123, 5.735572, 11.856438], [4.727761, 5.512552, 14.022835], [2.025499, 2.379388, 11.856904], [0.478437, 2.168102, 14.003221], [5.887029, 8.404472, 11.86609], [4.336031, 8.186009, 14.014658], [1.707989, 5.047047, 7.637144], [6.861313, 7.188002, 9.759847], [4.138527, 4.069132, 7.627442], [2.613524, 3.817253, 9.728381], [7.969722, 10.091775, 7.65883], [5.104478, 2.812809, 9.761467], [3.726986, 6.668582, 7.608031], [2.207159, 6.508813, 9.723745], [6.275839, 5.751801, 7.66639], [4.727664, 5.505354, 9.725743], [2.032203, 2.33084, 7.676298], [0.473717, 2.158054, 9.731948], [5.896197, 8.370957, 7.612045], [4.35433, 8.16034, 9.751101]]}}], "run_times": ["r²SCAN lattice constants in the DFT code (2 atoms): 54 s on 16 vCPUs (Intel Xeon).", "r²SCAN equation of state in the DFT code (2 atoms): 19 s on 16 vCPUs (AMD EPYC).", "vibrations with the learned potential PET-OMat (96 atoms): 56 s on 16 vCPUs (AMD EPYC).", "search for sites, and vibrations, with the learned potential PET-OMat, 4 runs (80 to 96 atoms): 63 to 250 s each on 16 vCPUs (AMD EPYC, Intel Xeon).", "r²SCAN relaxation, 14 runs (80 to 96 atoms): 39 to 899 s each on 16 vCPUs (AMD EPYC, Intel Xeon).", "search for the boundary's structure with the learned potential PET-OMat, 3 runs (80 to 88 atoms): 65 to 67 s each on 16 vCPUs (AMD EPYC)."]}